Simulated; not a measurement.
{"material": "Ni in Pt at 400 K", "family": "solutes at the grain boundaries of a chip's metals", "design": {"metal": "Pt", "solute": "Ni", "kelvin": 400}, "subject": "A solute's segregation to high-angle grain boundaries of a metal", "method": "The DFT code: r²SCAN with PAW at 420 eV and Gaussian smearing of 0.2 eV, extrapolated to none, with spin where the host is Ni, and a starting spin on solutes that may keep one. One solute lies in a cube of 108 atoms, or at one of three high-angle boundaries in a periodic bicrystal of 88 to 100. The learned potential PET-OMat (or PET-MAD, for O and F in Ni) picks up to four sites at each, and DFT relaxes them. The boundaries' widths, the harmonic vibrations and the thermal expansion come from such a potential. White and Coghlan's isotherm combines the sites. Each energy is corrected, from DFT's stress, for the strain that the cell would release if the grain could swell or the boundary widen. The boundary's stiffness is the potential's.", "check_against_measurements": {"summary": "Fourteen pairs, eleven in Cu or Ni and one each in Al, Pt and Nb, were compared with tracer diffusion, Auger spectra, microanalysis and boundary energies (among them Divinski and co-workers' on Ag, Bi, Ge and Ni in Cu), whose methods can differ by 0.3 eV, and by 0.9 for Fe in Cu. The change between two solutes, which was tested only in Cu and Ni, was 0.28 eV off, against 0.46 for predicting no change (in Cu alone, 0.27 against 0.34), with 17 of 18 large changes in the right direction, and our values were on average 0.2 eV too strong, and up to 0.5, or 0.7 for Co in Nb, a metal that isn't offered because one of our boundaries in it is unsound. The measured values were about 0.6 of ours, so the error grows with the strength, and none stronger than −1.1 eV was checked outside Fe. In Fe, which isn't offered, ten pairs did worse than predicting no change (0.55 against 0.35). Six more pairs, whose measurements are probably only bounds, came out 0.2 to 0.7 eV stronger than those, and nothing checks a solute in Ag, the deepest site or the added volume. The clean boundaries' energies, which the reports print, failed a check against hot metals (0.92 J/m² in Cu, against 0.63).", "properties": {"free energy of segregation to the boundaries": {"bar": "missed, with an error in a change of 0.28 eV on the fourteen pairs that we picked after seeing the measurements and before calculating, which is just at the bar and beats the 0.46 of predicting no change, and of 0.47 eV, with 12 of 18 large changes in the right direction, under the rules as first written, where predicting no change gives 0.39", "least_change_taken_as_resolved": "0.55 eV"}}, "failed": {"a clean boundary's energy": "an error in a change of 0.60 in the logarithm, against a bar of 0.30 and 0.50 for predicting no change"}}, "limits": "Three ordered boundaries stand for a polycrystal's. The sites fill independently, so solutes neither attract nor repel one another, beyond their own images 7 to 10 Å away. Whether the solute would dissolve or precipitate isn't tested. A site is set aside if the boundary rebuilds around it and stays so without the solute. In the small cell one grain can slide about 1 Å towards a solute. Such sites are kept, and their number is rough. A solute with no preference comes out near −0.05 eV, since the sites that are counted can make several monolayers. A solute with spin starts from one state in each cell, and no lower one is sought. In test cells of non-magnetic metals, of which only Cu's had a grain boundary, other starts lowered none by more than 0.13 eV, except Co in Au (0.7 eV).", "values": [{"property": "volume that one dissolved atom adds", "value": -3.581, "unit": "Å³"}, {"property": "free energy of segregation to the boundaries", "value": -0.047, "unit": "eV"}, {"property": "segregation energy at the deepest site that was calculated", "value": -0.149, "unit": "eV"}], "free_energy_of_segregation_eV_by_kelvin": {"400": -0.047, "500": -0.031, "600": -0.016, "700": -0.003, "800": 0.009, "900": 0.021}, "report": "Pt is fcc here, with a = 3.940 Å and a bulk modulus of 272 GPa.\nIn the grain, Ni (in place of one Pt, 12 neighbours at 2.74 Å and the next at 3.94, +1.1 µB) changes the volume by -3.58 Å³, or -23% of one Pt atom's. The learned potential PET-OMat relaxed that cell, and r²SCAN's forces on it were too small to ask for a further step.\nThe energy to move one Ni from the grain to each site, without vibrations, so that a negative one attracts it. The learned potential PET-OMat picked and first relaxed these sites, and r²SCAN in the DFT code relaxed them further wherever its forces asked for that. A site's number names a place in that clean boundary, and is the same for every solute in this metal. Its count can take in other sites that are nearly alike.\n  Σ5(210) tilt, clean 0.95 J/m² at 0 K:\n    -0.15 eV, counted as 5.8 sites/nm² (in place of one Pt, 0.1 Å from site 2, 10 neighbours at 2.41–3.06 Å and the next at 3.72, +1.2 µB)\n    -0.10 eV, counted as 5.8 sites/nm² (in place of one Pt, 0.1 Å from site 1, 10 neighbours at 2.39–2.90 Å and the next at 3.71, +1.2 µB)\n    -0.01 eV, counted as 17.3 sites/nm² (in place of one Pt, 0.0 Å from site 8, 12 neighbours at 2.63–2.83 Å and the next at 3.88, +1.1 µB)\n    +0.03 eV, counted as 5.8 sites/nm² (interstitial, 7 neighbours at 2.45–2.50 Å and the next at 2.85, +0.9 µB)\n  Σ9(221) tilt, clean 0.64 J/m² at 0 K:\n    -0.14 eV, counted as 4.3 sites/nm² (in place of one Pt, 0.0 Å from site 8, with like sites only 2.78 Å apart, 12 neighbours at 2.64–2.83 Å and the next at 3.90, +1.3 µB)\n    -0.01 eV, counted as 4.3 sites/nm² (in place of one Pt, 0.0 Å from site 5, with like sites only 2.76 Å apart, 12 neighbours at 2.70–2.87 Å and the next at 3.81, +1.2 µB)\n    +0.13 eV, counted as 8.6 sites/nm² (in place of one Pt, 0.0 Å from site 10, with like sites only 2.77 Å apart, 12 neighbours at 2.68–2.77 Å and the next at 3.87, +1.1 µB)\n    +0.62 eV, counted as 8.6 sites/nm² (interstitial, with like sites only 2.77 Å apart, 8 neighbours at 2.35–2.60 Å and the next at 3.46, +0.9 µB)\n  Σ5(100) twist, clean 0.62 J/m² at 0 K:\n    -0.12 eV, counted as 20.6 sites/nm² (in place of one Pt, 0.0 Å from site 3, with like sites only 2.73 Å apart, 12 neighbours at 2.66–2.97 Å and the next at 3.88, +1.2 µB)\n    -0.08 eV, counted as 2.6 sites/nm² (in place of one Pt, 0.0 Å from site 4, 12 neighbours at 2.71–2.73 Å and the next at 3.96, +1.1 µB)\n    +0.14 eV, counted as 20.6 sites/nm² (in place of one Pt, 0.0 Å from site 1, with like sites only 2.56 Å apart, 10 neighbours at 2.47–2.86 Å and the next at 3.55, +1.2 µB)\nTo the three boundaries together, at 400 K and a quarter of a monolayer, the free energy of segregation is -0.05 eV. It would be -0.12 without the vibrations and thermal expansion, which are the learned potential's, on the structures that it relaxed.", "cells": [{"cell": "clean grain", "k_mesh": [6, 6, 6], "energy_eV": -1353972.806777636, "stress_GPa": [[-0.2623, 0.0, -0.0], [0.0, -0.2623, 0.0], [-0.0, 0.0, -0.2623]], "total_site_moment_bohr_magnetons": 0.0, "start_made_by": "the ideal lattice", "start_angstrom": {"symbols": ["Pt", "Pt", "Pt", "Pt", "Pt", "Pt", "Pt", "Pt", "Pt", "Pt", "Pt", "Pt", "Pt", "Pt", "Pt", "Pt", "Pt", "Pt", "Pt", "Pt", "Pt", "Pt", "Pt", "Pt", "Pt", "Pt", "Pt", "Pt", "Pt", "Pt", "Pt", "Pt", "Pt", "Pt", "Pt", "Pt", "Pt", "Pt", "Pt", "Pt", "Pt", "Pt", "Pt", "Pt", "Pt", "Pt", "Pt", "Pt", "Pt", "Pt", "Pt", "Pt", "Pt", "Pt", "Pt", "Pt", "Pt", "Pt", "Pt", "Pt", "Pt", "Pt", "Pt", "Pt", "Pt", "Pt", "Pt", "Pt", "Pt", "Pt", "Pt", "Pt", "Pt", "Pt", "Pt", "Pt", "Pt", "Pt", "Pt", "Pt", "Pt", "Pt", "Pt", "Pt", "Pt", "Pt", "Pt", "Pt", "Pt", "Pt", "Pt", "Pt", "Pt", "Pt", "Pt", "Pt", "Pt", "Pt", "Pt", "Pt", "Pt", "Pt", "Pt", "Pt", "Pt", "Pt", "Pt", "Pt"], "cell": [[11.8194, 0.0, 0.0], [0.0, 11.8194, 0.0], [0.0, 0.0, 11.8194]], "positions": [[0.0, 0.0, 0.0], [0.0, 1.9699, 1.9699], [1.9699, 0.0, 1.9699], [1.9699, 1.9699, 0.0], [0.0, 0.0, 3.9398], [0.0, 1.9699, 5.9097], [1.9699, 0.0, 5.9097], [1.9699, 1.9699, 3.9398], [0.0, 0.0, 7.8796], [0.0, 1.9699, 9.8495], [1.9699, 0.0, 9.8495], [1.9699, 1.9699, 7.8796], [0.0, 3.9398, 0.0], [0.0, 5.9097, 1.9699], [1.9699, 3.9398, 1.9699], [1.9699, 5.9097, 0.0], [0.0, 3.9398, 3.9398], [0.0, 5.9097, 5.9097], [1.9699, 3.9398, 5.9097], [1.9699, 5.9097, 3.9398], [0.0, 3.9398, 7.8796], [0.0, 5.9097, 9.8495], [1.9699, 3.9398, 9.8495], [1.9699, 5.9097, 7.8796], [0.0, 7.8796, 0.0], [0.0, 9.8495, 1.9699], [1.9699, 7.8796, 1.9699], [1.9699, 9.8495, 0.0], [0.0, 7.8796, 3.9398], [0.0, 9.8495, 5.9097], [1.9699, 7.8796, 5.9097], [1.9699, 9.8495, 3.9398], [0.0, 7.8796, 7.8796], [0.0, 9.8495, 9.8495], [1.9699, 7.8796, 9.8495], [1.9699, 9.8495, 7.8796], [3.9398, 0.0, 0.0], [3.9398, 1.9699, 1.9699], [5.9097, 0.0, 1.9699], [5.9097, 1.9699, 0.0], [3.9398, 0.0, 3.9398], [3.9398, 1.9699, 5.9097], [5.9097, 0.0, 5.9097], [5.9097, 1.9699, 3.9398], [3.9398, 0.0, 7.8796], [3.9398, 1.9699, 9.8495], [5.9097, 0.0, 9.8495], [5.9097, 1.9699, 7.8796], [3.9398, 3.9398, 0.0], [3.9398, 5.9097, 1.9699], [5.9097, 3.9398, 1.9699], [5.9097, 5.9097, 0.0], [3.9398, 3.9398, 3.9398], [3.9398, 5.9097, 5.9097], [5.9097, 3.9398, 5.9097], [5.9097, 5.9097, 3.9398], [3.9398, 3.9398, 7.8796], [3.9398, 5.9097, 9.8495], [5.9097, 3.9398, 9.8495], [5.9097, 5.9097, 7.8796], [3.9398, 7.8796, 0.0], [3.9398, 9.8495, 1.9699], [5.9097, 7.8796, 1.9699], [5.9097, 9.8495, 0.0], [3.9398, 7.8796, 3.9398], [3.9398, 9.8495, 5.9097], [5.9097, 7.8796, 5.9097], [5.9097, 9.8495, 3.9398], [3.9398, 7.8796, 7.8796], [3.9398, 9.8495, 9.8495], [5.9097, 7.8796, 9.8495], [5.9097, 9.8495, 7.8796], [7.8796, 0.0, 0.0], [7.8796, 1.9699, 1.9699], [9.8495, 0.0, 1.9699], [9.8495, 1.9699, 0.0], [7.8796, 0.0, 3.9398], [7.8796, 1.9699, 5.9097], [9.8495, 0.0, 5.9097], [9.8495, 1.9699, 3.9398], [7.8796, 0.0, 7.8796], [7.8796, 1.9699, 9.8495], [9.8495, 0.0, 9.8495], [9.8495, 1.9699, 7.8796], [7.8796, 3.9398, 0.0], [7.8796, 5.9097, 1.9699], [9.8495, 3.9398, 1.9699], [9.8495, 5.9097, 0.0], [7.8796, 3.9398, 3.9398], [7.8796, 5.9097, 5.9097], [9.8495, 3.9398, 5.9097], [9.8495, 5.9097, 3.9398], [7.8796, 3.9398, 7.8796], [7.8796, 5.9097, 9.8495], [9.8495, 3.9398, 9.8495], [9.8495, 5.9097, 7.8796], [7.8796, 7.8796, 0.0], [7.8796, 9.8495, 1.9699], [9.8495, 7.8796, 1.9699], [9.8495, 9.8495, 0.0], [7.8796, 7.8796, 3.9398], [7.8796, 9.8495, 5.9097], [9.8495, 7.8796, 5.9097], [9.8495, 9.8495, 3.9398], [7.8796, 7.8796, 7.8796], [7.8796, 9.8495, 9.8495], [9.8495, 7.8796, 9.8495], [9.8495, 9.8495, 7.8796]]}, "relaxed_by_dft_angstrom": {"symbols": ["Pt", "Pt", "Pt", "Pt", "Pt", "Pt", "Pt", "Pt", "Pt", "Pt", "Pt", "Pt", "Pt", "Pt", "Pt", "Pt", "Pt", "Pt", "Pt", "Pt", "Pt", "Pt", "Pt", "Pt", "Pt", "Pt", "Pt", "Pt", "Pt", "Pt", "Pt", "Pt", "Pt", "Pt", "Pt", "Pt", "Pt", "Pt", "Pt", "Pt", "Pt", "Pt", "Pt", "Pt", "Pt", "Pt", "Pt", "Pt", "Pt", "Pt", "Pt", "Pt", "Pt", "Pt", "Pt", "Pt", "Pt", "Pt", "Pt", "Pt", "Pt", "Pt", "Pt", "Pt", "Pt", "Pt", "Pt", "Pt", "Pt", "Pt", "Pt", "Pt", "Pt", "Pt", "Pt", "Pt", "Pt", "Pt", "Pt", "Pt", "Pt", "Pt", "Pt", "Pt", "Pt", "Pt", "Pt", "Pt", "Pt", "Pt", "Pt", "Pt", "Pt", "Pt", "Pt", "Pt", "Pt", "Pt", "Pt", "Pt", "Pt", "Pt", "Pt", "Pt", "Pt", "Pt", "Pt", "Pt"], "cell": [[11.8194, 0.0, 0.0], [0.0, 11.8194, 0.0], [0.0, 0.0, 11.8194]], "positions": [[-0.0, -0.0, -0.0], [-0.0, 1.9699, 1.9699], [1.9699, -0.0, 1.9699], [1.9699, 1.9699, -0.0], [-0.0, -0.0, 3.9398], [-0.0, 1.9699, 5.9097], [1.9699, -0.0, 5.9097], [1.9699, 1.9699, 3.9398], [-0.0, -0.0, 7.8796], [-0.0, 1.9699, 9.8495], [1.9699, -0.0, 9.8495], [1.9699, 1.9699, 7.8796], [-0.0, 3.9398, -0.0], [-0.0, 5.9097, 1.9699], [1.9699, 3.9398, 1.9699], [1.9699, 5.9097, -0.0], [-0.0, 3.9398, 3.9398], [-0.0, 5.9097, 5.9097], [1.9699, 3.9398, 5.9097], [1.9699, 5.9097, 3.9398], [-0.0, 3.9398, 7.8796], [-0.0, 5.9097, 9.8495], [1.9699, 3.9398, 9.8495], [1.9699, 5.9097, 7.8796], [-0.0, 7.8796, -0.0], [-0.0, 9.8495, 1.9699], [1.9699, 7.8796, 1.9699], [1.9699, 9.8495, -0.0], [-0.0, 7.8796, 3.9398], [-0.0, 9.8495, 5.9097], [1.9699, 7.8796, 5.9097], [1.9699, 9.8495, 3.9398], [-0.0, 7.8796, 7.8796], [-0.0, 9.8495, 9.8495], [1.9699, 7.8796, 9.8495], [1.9699, 9.8495, 7.8796], [3.9398, -0.0, -0.0], [3.9398, 1.9699, 1.9699], [5.9097, -0.0, 1.9699], [5.9097, 1.9699, -0.0], [3.9398, -0.0, 3.9398], [3.9398, 1.9699, 5.9097], [5.9097, -0.0, 5.9097], [5.9097, 1.9699, 3.9398], [3.9398, -0.0, 7.8796], [3.9398, 1.9699, 9.8495], [5.9097, -0.0, 9.8495], [5.9097, 1.9699, 7.8796], [3.9398, 3.9398, -0.0], [3.9398, 5.9097, 1.9699], [5.9097, 3.9398, 1.9699], [5.9097, 5.9097, -0.0], [3.9398, 3.9398, 3.9398], [3.9398, 5.9097, 5.9097], [5.9097, 3.9398, 5.9097], [5.9097, 5.9097, 3.9398], [3.9398, 3.9398, 7.8796], [3.9398, 5.9097, 9.8495], [5.9097, 3.9398, 9.8495], [5.9097, 5.9097, 7.8796], [3.9398, 7.8796, -0.0], [3.9398, 9.8495, 1.9699], [5.9097, 7.8796, 1.9699], [5.9097, 9.8495, -0.0], [3.9398, 7.8796, 3.9398], [3.9398, 9.8495, 5.9097], [5.9097, 7.8796, 5.9097], [5.9097, 9.8495, 3.9398], [3.9398, 7.8796, 7.8796], [3.9398, 9.8495, 9.8495], [5.9097, 7.8796, 9.8495], [5.9097, 9.8495, 7.8796], [7.8796, -0.0, -0.0], [7.8796, 1.9699, 1.9699], [9.8495, -0.0, 1.9699], [9.8495, 1.9699, -0.0], [7.8796, -0.0, 3.9398], [7.8796, 1.9699, 5.9097], [9.8495, -0.0, 5.9097], [9.8495, 1.9699, 3.9398], [7.8796, -0.0, 7.8796], [7.8796, 1.9699, 9.8495], [9.8495, -0.0, 9.8495], [9.8495, 1.9699, 7.8796], [7.8796, 3.9398, -0.0], [7.8796, 5.9097, 1.9699], [9.8495, 3.9398, 1.9699], [9.8495, 5.9097, -0.0], [7.8796, 3.9398, 3.9398], [7.8796, 5.9097, 5.9097], [9.8495, 3.9398, 5.9097], [9.8495, 5.9097, 3.9398], [7.8796, 3.9398, 7.8796], [7.8796, 5.9097, 9.8495], [9.8495, 3.9398, 9.8495], [9.8495, 5.9097, 7.8796], [7.8796, 7.8796, -0.0], [7.8796, 9.8495, 1.9699], [9.8495, 7.8796, 1.9699], [9.8495, 9.8495, -0.0], [7.8796, 7.8796, 3.9398], [7.8796, 9.8495, 5.9097], [9.8495, 7.8796, 5.9097], [9.8495, 9.8495, 3.9398], [7.8796, 7.8796, 7.8796], [7.8796, 9.8495, 9.8495], [9.8495, 7.8796, 9.8495], [9.8495, 9.8495, 7.8796]]}}, {"cell": "grain with one Ni", "site": "in place of one Pt, 12 neighbours at 2.74 Å and the next at 3.94, +1.1 µB", "energy_from_the_grain_eV": 0.0, "dft_version": "0.2.0", "k_mesh": [6, 6, 6], "energy_eV": -1347281.6125457757, "stress_GPa": [[0.3267, -0.0, -0.0], [-0.0, 0.3267, -0.0], [-0.0, -0.0, 0.3267]], "total_site_moment_bohr_magnetons": 8.18, "start_made_by": "relaxation in the learned potential PET-OMat", "start_angstrom": {"symbols": ["Ni", "Pt", "Pt", "Pt", "Pt", "Pt", "Pt", "Pt", "Pt", "Pt", "Pt", "Pt", "Pt", "Pt", "Pt", "Pt", "Pt", "Pt", "Pt", "Pt", "Pt", "Pt", "Pt", "Pt", "Pt", "Pt", "Pt", "Pt", "Pt", "Pt", "Pt", "Pt", "Pt", "Pt", "Pt", "Pt", "Pt", "Pt", "Pt", "Pt", "Pt", "Pt", "Pt", "Pt", "Pt", "Pt", "Pt", "Pt", "Pt", "Pt", "Pt", "Pt", "Pt", "Pt", "Pt", "Pt", "Pt", "Pt", "Pt", "Pt", "Pt", "Pt", "Pt", "Pt", "Pt", "Pt", "Pt", "Pt", "Pt", "Pt", "Pt", "Pt", "Pt", "Pt", "Pt", "Pt", "Pt", "Pt", "Pt", "Pt", "Pt", "Pt", "Pt", "Pt", "Pt", "Pt", "Pt", "Pt", "Pt", "Pt", "Pt", "Pt", "Pt", "Pt", "Pt", "Pt", "Pt", "Pt", "Pt", "Pt", "Pt", "Pt", "Pt", "Pt", "Pt", "Pt", "Pt", "Pt"], "cell": [[11.8194, 0.0, 0.0], [0.0, 11.8194, 0.0], [0.0, 0.0, 11.8194]], "positions": [[0.001142, 0.002503, 0.005775], [0.001142, 1.942067, 1.945339], [1.940706, 0.002503, 1.945339], [1.940706, 1.942067, 0.005775], [0.001142, 0.002503, 3.945313], [0.001142, 1.973374, 5.915475], [1.972012, 0.002503, 5.915475], [1.963835, 1.965197, 3.934266], [0.001142, 0.002503, 7.885637], [0.001142, 1.942067, 9.885611], [1.940706, 0.002503, 9.885611], [1.963835, 1.965197, 7.896684], [0.001142, 3.942041, 0.005775], [0.001142, 5.912203, 1.976646], [1.963835, 3.930995, 1.968468], [1.972012, 5.912203, 0.005775], [0.001142, 3.940819, 3.944091], [0.001142, 5.912203, 5.915475], [1.971052, 3.938829, 5.915475], [1.971052, 5.912203, 3.942101], [0.001142, 3.940819, 7.886859], [0.001142, 5.912203, 9.854304], [1.963835, 3.930995, 9.862482], [1.971052, 5.912203, 7.888849], [0.001142, 7.882366, 0.005775], [0.001142, 9.882339, 1.945339], [1.963835, 7.893412, 1.968468], [1.940706, 9.882339, 0.005775], [0.001142, 7.883587, 3.944091], [0.001142, 9.851033, 5.915475], [1.971052, 7.885578, 5.915475], [1.963835, 9.85921, 3.934266], [0.001142, 7.883587, 7.886859], [0.001142, 9.882339, 9.885611], [1.963835, 7.893412, 9.862482], [1.963835, 9.85921, 7.896684], [3.940679, 0.002503, 0.005775], [3.929633, 1.965197, 1.968468], [5.910842, 0.002503, 1.976646], [5.910842, 1.973374, 0.005775], [3.939457, 0.002503, 3.944091], [3.937467, 1.972414, 5.915475], [5.910842, 0.002503, 5.915475], [5.910842, 1.972414, 3.942101], [3.939457, 0.002503, 7.886859], [3.929633, 1.965197, 9.862482], [5.910842, 0.002503, 9.854304], [5.910842, 1.972414, 7.888849], [3.939457, 3.940819, 0.005775], [3.937467, 5.912203, 1.975685], [5.910842, 3.938829, 1.975685], [5.910842, 5.912203, 0.005775], [3.936844, 3.938206, 3.941477], [3.939604, 5.912203, 5.915475], [5.910842, 3.940965, 5.915475], [5.910842, 5.912203, 3.944237], [3.936844, 3.938206, 7.889473], [3.937467, 5.912203, 9.855265], [5.910842, 3.938829, 9.855265], [5.910842, 5.912203, 7.886713], [3.939457, 7.883587, 0.005775], [3.929633, 9.85921, 1.968468], [5.910842, 7.885578, 1.975685], [5.910842, 9.851033, 0.005775], [3.936844, 7.886201, 3.941477], [3.937467, 9.851993, 5.915475], [5.910842, 7.883441, 5.915475], [5.910842, 9.851993, 3.942101], [3.936844, 7.886201, 7.889473], [3.929633, 9.85921, 9.862482], [5.910842, 7.885578, 9.855265], [5.910842, 9.851993, 7.888849], [7.881004, 0.002503, 0.005775], [7.89205, 1.965197, 1.968468], [9.880977, 0.002503, 1.945339], [9.880977, 1.942067, 0.005775], [7.882226, 0.002503, 3.944091], [7.884216, 1.972414, 5.915475], [9.849671, 0.002503, 5.915475], [9.857848, 1.965197, 3.934266], [7.882226, 0.002503, 7.886859], [7.89205, 1.965197, 9.862482], [9.880977, 0.002503, 9.885611], [9.857848, 1.965197, 7.896684], [7.882226, 3.940819, 0.005775], [7.884216, 5.912203, 1.975685], [9.857848, 3.930995, 1.968468], [9.849671, 5.912203, 0.005775], [7.884839, 3.938206, 3.941477], [7.882079, 5.912203, 5.915475], [9.850631, 3.938829, 5.915475], [9.850631, 5.912203, 3.942101], [7.884839, 3.938206, 7.889473], [7.884216, 5.912203, 9.855265], [9.857848, 3.930995, 9.862482], [9.850631, 5.912203, 7.888849], [7.882226, 7.883587, 0.005775], [7.89205, 9.85921, 1.968468], [9.857848, 7.893412, 1.968468], [9.880977, 9.882339, 0.005775], [7.884839, 7.886201, 3.941477], [7.884216, 9.851993, 5.915475], [9.850631, 7.885578, 5.915475], [9.857848, 9.85921, 3.934266], [7.884839, 7.886201, 7.889473], [7.89205, 9.85921, 9.862482], [9.857848, 7.893412, 9.862482], [9.857848, 9.85921, 7.896684]]}, "relaxed_by_dft_angstrom": {"symbols": ["Ni", "Pt", "Pt", "Pt", "Pt", "Pt", "Pt", "Pt", "Pt", "Pt", "Pt", "Pt", "Pt", "Pt", "Pt", "Pt", "Pt", "Pt", "Pt", "Pt", "Pt", "Pt", "Pt", "Pt", "Pt", "Pt", "Pt", "Pt", "Pt", "Pt", "Pt", "Pt", "Pt", "Pt", "Pt", "Pt", "Pt", "Pt", "Pt", "Pt", "Pt", "Pt", "Pt", "Pt", "Pt", "Pt", "Pt", "Pt", "Pt", "Pt", "Pt", "Pt", "Pt", "Pt", "Pt", "Pt", "Pt", "Pt", "Pt", "Pt", "Pt", "Pt", "Pt", "Pt", "Pt", "Pt", "Pt", "Pt", "Pt", "Pt", "Pt", "Pt", "Pt", "Pt", "Pt", "Pt", "Pt", "Pt", "Pt", "Pt", "Pt", "Pt", "Pt", "Pt", "Pt", "Pt", "Pt", "Pt", "Pt", "Pt", "Pt", "Pt", "Pt", "Pt", "Pt", "Pt", "Pt", "Pt", "Pt", "Pt", "Pt", "Pt", "Pt", "Pt", "Pt", "Pt", "Pt", "Pt"], "cell": [[11.8194, 0.0, 0.0], [0.0, 11.8194, 0.0], [0.0, 0.0, 11.8194]], "positions": [[0.001142, 0.002503, 0.005775], [0.001142, 1.942067, 1.945339], [1.940706, 0.002503, 1.945339], [1.940706, 1.942067, 0.005775], [0.001142, 0.002503, 3.945313], [0.001142, 1.973374, 5.915475], [1.972012, 0.002503, 5.915475], [1.963835, 1.965197, 3.934266], [0.001142, 0.002503, 7.885637], [0.001142, 1.942067, 9.885611], [1.940706, 0.002503, 9.885611], [1.963835, 1.965197, 7.896684], [0.001142, 3.942041, 0.005775], [0.001142, 5.912203, 1.976646], [1.963835, 3.930995, 1.968468], [1.972012, 5.912203, 0.005775], [0.001142, 3.940819, 3.944091], [0.001142, 5.912203, 5.915475], [1.971052, 3.938829, 5.915475], [1.971052, 5.912203, 3.942101], [0.001142, 3.940819, 7.886859], [0.001142, 5.912203, 9.854304], [1.963835, 3.930995, 9.862482], [1.971052, 5.912203, 7.888849], [0.001142, 7.882366, 0.005775], [0.001142, 9.882339, 1.945339], [1.963835, 7.893412, 1.968468], [1.940706, 9.882339, 0.005775], [0.001142, 7.883587, 3.944091], [0.001142, 9.851033, 5.915475], [1.971052, 7.885578, 5.915475], [1.963835, 9.85921, 3.934266], [0.001142, 7.883587, 7.886859], [0.001142, 9.882339, 9.885611], [1.963835, 7.893412, 9.862482], [1.963835, 9.85921, 7.896684], [3.940679, 0.002503, 0.005775], [3.929633, 1.965197, 1.968468], [5.910842, 0.002503, 1.976646], [5.910842, 1.973374, 0.005775], [3.939457, 0.002503, 3.944091], [3.937467, 1.972414, 5.915475], [5.910842, 0.002503, 5.915475], [5.910842, 1.972414, 3.942101], [3.939457, 0.002503, 7.886859], [3.929633, 1.965197, 9.862482], [5.910842, 0.002503, 9.854304], [5.910842, 1.972414, 7.888849], [3.939457, 3.940819, 0.005775], [3.937467, 5.912203, 1.975685], [5.910842, 3.938829, 1.975685], [5.910842, 5.912203, 0.005775], [3.936844, 3.938206, 3.941477], [3.939604, 5.912203, 5.915475], [5.910842, 3.940965, 5.915475], [5.910842, 5.912203, 3.944237], [3.936844, 3.938206, 7.889473], [3.937467, 5.912203, 9.855265], [5.910842, 3.938829, 9.855265], [5.910842, 5.912203, 7.886713], [3.939457, 7.883587, 0.005775], [3.929633, 9.85921, 1.968468], [5.910842, 7.885578, 1.975685], [5.910842, 9.851033, 0.005775], [3.936844, 7.886201, 3.941477], [3.937467, 9.851993, 5.915475], [5.910842, 7.883441, 5.915475], [5.910842, 9.851993, 3.942101], [3.936844, 7.886201, 7.889473], [3.929633, 9.85921, 9.862482], [5.910842, 7.885578, 9.855265], [5.910842, 9.851993, 7.888849], [7.881004, 0.002503, 0.005775], [7.89205, 1.965197, 1.968468], [9.880978, 0.002503, 1.945339], [9.880978, 1.942067, 0.005775], [7.882226, 0.002503, 3.944091], [7.884216, 1.972414, 5.915475], [9.849671, 0.002503, 5.915475], [9.857848, 1.965197, 3.934266], [7.882226, 0.002503, 7.886859], [7.89205, 1.965197, 9.862482], [9.880978, 0.002503, 9.885611], [9.857848, 1.965197, 7.896684], [7.882226, 3.940819, 0.005775], [7.884216, 5.912203, 1.975685], [9.857848, 3.930995, 1.968468], [9.849671, 5.912203, 0.005775], [7.884839, 3.938206, 3.941477], [7.88208, 5.912203, 5.915475], [9.850631, 3.938829, 5.915475], [9.850631, 5.912203, 3.942101], [7.884839, 3.938206, 7.889473], [7.884216, 5.912203, 9.855265], [9.857848, 3.930995, 9.862482], [9.850631, 5.912203, 7.888849], [7.882226, 7.883587, 0.005775], [7.89205, 9.85921, 1.968468], [9.857848, 7.893412, 1.968468], [9.880978, 9.882339, 0.005775], [7.884839, 7.886201, 3.941477], [7.884216, 9.851993, 5.915475], [9.850631, 7.885578, 5.915475], [9.857848, 9.85921, 3.934266], [7.884839, 7.886201, 7.889473], [7.89205, 9.85921, 9.862482], [9.857848, 7.893412, 9.862482], [9.857848, 9.85921, 7.896684]]}}, {"cell": "clean Σ5(210) tilt boundary", "k_mesh": [4, 4, 2], "energy_eV": -1103228.8338448205, "stress_GPa": [[5.284, 0.005, -0.0001], [0.005, 3.7323, -0.0756], [-0.0001, -0.0756, -1.5503]], "total_site_moment_bohr_magnetons": 0.0, "start_made_by": "relaxation in the learned potential PET-OMat", "start_angstrom": {"symbols": ["Pt", "Pt", "Pt", "Pt", "Pt", "Pt", "Pt", "Pt", "Pt", "Pt", "Pt", "Pt", "Pt", "Pt", "Pt", "Pt", "Pt", "Pt", "Pt", "Pt", "Pt", "Pt", "Pt", "Pt", "Pt", "Pt", "Pt", "Pt", "Pt", "Pt", "Pt", "Pt", "Pt", "Pt", "Pt", "Pt", "Pt", "Pt", "Pt", "Pt", "Pt", "Pt", "Pt", "Pt", "Pt", "Pt", "Pt", "Pt", "Pt", "Pt", "Pt", "Pt", "Pt", "Pt", "Pt", "Pt", "Pt", "Pt", "Pt", "Pt", "Pt", "Pt", "Pt", "Pt", "Pt", "Pt", "Pt", "Pt", "Pt", "Pt", "Pt", "Pt", "Pt", "Pt", "Pt", "Pt", "Pt", "Pt", "Pt", "Pt", "Pt", "Pt", "Pt", "Pt", "Pt", "Pt", "Pt", "Pt"], "cell": [[7.8796, 0.0, 0.0], [0.0, 8.809661, 0.0], [1.9699, 1.321449, 20.163874]], "positions": [[4.420425, 8.940608, 15.567156], [6.389138, 1.971275, 16.802819], [4.419363, 3.713237, 17.410833], [4.419332, 9.838997, 18.395701], [6.389177, 2.865525, 19.31274], [0.479443, 7.724606, 0.01131], [2.449308, 0.690646, 0.873755], [4.419154, 2.526835, 1.790793], [4.419123, 8.652595, 2.775661], [2.449347, 1.584896, 3.383676], [2.44816, 7.830054, 4.619339], [2.450258, 1.742711, 14.331318], [4.420389, 3.486267, 13.748027], [2.449947, 5.22453, 12.743186], [2.449637, 2.652631, 11.829232], [4.419395, 4.417099, 10.988842], [8.359043, 1.778086, 10.093247], [2.449191, 3.543902, 9.197652], [4.418948, 5.308371, 8.357262], [4.418639, 2.736472, 7.443308], [2.448196, 4.474734, 6.438467], [2.448428, 1.81346, 5.855177], [6.390325, 4.535777, 15.567156], [8.359038, 6.376106, 16.802819], [6.389263, 8.118067, 17.410833], [6.389232, 5.434167, 18.395701], [8.359077, 7.270356, 19.31274], [2.449343, 3.319776, 0.01131], [4.419208, 5.095476, 0.873755], [6.389054, 6.931665, 1.790793], [6.389023, 4.247765, 2.775661], [4.419247, 5.989726, 3.383676], [4.41806, 3.425224, 4.619339], [4.420158, 6.147541, 14.331318], [6.390289, 7.891098, 13.748027], [4.419847, 9.62936, 12.743186], [4.419537, 7.057461, 11.829232], [6.389295, 8.82193, 10.988842], [2.449343, 6.182916, 10.093247], [4.419091, 7.948732, 9.197652], [6.388848, 0.90354, 8.357262], [6.388539, 7.141302, 7.443308], [4.418096, 8.879565, 6.438467], [4.418328, 6.21829, 5.855177], [8.360225, 8.940608, 15.567156], [2.449338, 1.971275, 16.802819], [8.359163, 3.713237, 17.410833], [8.359132, 9.838997, 18.395701], [2.449377, 2.865525, 19.31274], [4.419243, 7.724606, 0.01131], [6.389108, 0.690646, 0.873755], [0.479354, 2.526835, 1.790793], [0.479323, 8.652595, 2.775661], [6.389147, 1.584896, 3.383676], [6.38796, 7.830054, 4.619339], [6.390058, 1.742711, 14.331318], [8.360189, 3.486267, 13.748027], [6.389747, 5.22453, 12.743186], [6.389437, 2.652631, 11.829232], [8.359195, 4.417099, 10.988842], [4.419243, 1.778086, 10.093247], [6.388991, 3.543902, 9.197652], [8.358748, 5.308371, 8.357262], [8.358439, 2.736472, 7.443308], [6.387996, 4.474734, 6.438467], [6.388228, 1.81346, 5.855177], [2.450525, 4.535777, 15.567156], [4.419238, 6.376106, 16.802819], [2.449463, 8.118067, 17.410833], [2.449432, 5.434167, 18.395701], [4.419277, 7.270356, 19.31274], [6.389143, 3.319776, 0.01131], [0.479408, 5.095476, 0.873755], [2.449254, 6.931665, 1.790793], [2.449223, 4.247765, 2.775661], [0.479447, 5.989726, 3.383676], [0.47826, 3.425224, 4.619339], [8.359958, 6.147541, 14.331318], [2.450489, 7.891098, 13.748027], [8.359647, 9.62936, 12.743186], [8.359337, 7.057461, 11.829232], [2.449495, 8.82193, 10.988842], [6.389143, 6.182916, 10.093247], [8.358891, 7.948732, 9.197652], [2.449048, 0.90354, 8.357262], [2.448739, 7.141302, 7.443308], [8.357896, 8.879565, 6.438467], [8.358128, 6.21829, 5.855177]]}, "relaxed_by_dft_angstrom": {"symbols": ["Pt", "Pt", "Pt", "Pt", "Pt", "Pt", "Pt", "Pt", "Pt", "Pt", "Pt", "Pt", "Pt", "Pt", "Pt", "Pt", "Pt", "Pt", "Pt", "Pt", "Pt", "Pt", "Pt", "Pt", "Pt", "Pt", "Pt", "Pt", "Pt", "Pt", "Pt", "Pt", "Pt", "Pt", "Pt", "Pt", "Pt", "Pt", "Pt", "Pt", "Pt", "Pt", "Pt", "Pt", "Pt", "Pt", "Pt", "Pt", "Pt", "Pt", "Pt", "Pt", "Pt", "Pt", "Pt", "Pt", "Pt", "Pt", "Pt", "Pt", "Pt", "Pt", "Pt", "Pt", "Pt", "Pt", "Pt", "Pt", "Pt", "Pt", "Pt", "Pt", "Pt", "Pt", "Pt", "Pt", "Pt", "Pt", "Pt", "Pt", "Pt", "Pt", "Pt", "Pt", "Pt", "Pt", "Pt", "Pt"], "cell": [[7.8796, 0.0, 0.0], [0.0, 8.809661, 0.0], [1.9699, 1.321449, 20.163874]], "positions": [[4.418885, 8.900562, 15.565268], [6.38922, 1.964491, 16.80086], [4.419169, 3.714616, 17.413106], [4.419176, 9.846449, 18.402788], [6.389084, 2.867283, 19.309547], [0.479443, 7.724607, 0.01131], [2.449401, 0.688888, 0.876948], [4.41931, 2.519383, 1.783707], [4.419316, 8.651215, 2.773388], [2.449265, 1.59168, 3.385634], [2.449701, 7.8701, 4.621226], [2.449333, 1.714236, 14.336395], [4.419274, 3.464528, 13.737968], [2.449259, 5.21137, 12.732208], [2.449268, 2.638514, 11.83629], [4.41917, 4.408812, 10.97956], [8.359043, 1.778085, 10.093247], [2.449416, 3.552189, 9.206934], [4.419317, 5.322488, 8.350204], [4.419327, 2.749631, 7.454286], [2.449311, 4.496473, 6.448527], [2.449353, 1.841935, 5.8501], [6.388785, 4.495732, 15.565268], [8.35912, 6.369321, 16.80086], [6.389069, 8.119447, 17.413106], [6.389076, 5.441619, 18.402788], [8.358984, 7.272113, 19.309547], [2.449343, 3.319776, 0.01131], [4.419301, 5.093718, 0.876948], [6.38921, 6.924213, 1.783707], [6.389216, 4.246385, 2.773388], [4.419165, 5.99651, 3.385634], [4.419601, 3.465269, 4.621226], [4.419233, 6.119067, 14.336395], [6.389174, 7.869359, 13.737968], [4.419159, 9.616201, 12.732208], [4.419168, 7.043344, 11.83629], [6.38907, 8.813643, 10.97956], [2.449343, 6.182916, 10.093247], [4.419316, 7.95702, 9.206934], [6.389217, 0.917657, 8.350204], [6.389227, 7.154462, 7.454286], [4.419211, 8.901304, 6.448527], [4.419253, 6.246765, 5.8501], [8.358685, 8.900562, 15.565268], [2.44942, 1.964491, 16.80086], [8.358969, 3.714616, 17.413106], [8.358976, 9.846449, 18.402788], [2.449284, 2.867283, 19.309547], [4.419243, 7.724607, 0.01131], [6.389201, 0.688888, 0.876948], [0.47951, 2.519383, 1.783707], [0.479516, 8.651215, 2.773388], [6.389065, 1.59168, 3.385634], [6.389501, 7.8701, 4.621226], [6.389133, 1.714236, 14.336395], [8.359074, 3.464528, 13.737968], [6.389059, 5.21137, 12.732208], [6.389068, 2.638514, 11.83629], [8.35897, 4.408812, 10.97956], [4.419243, 1.778085, 10.093247], [6.389216, 3.552189, 9.206934], [8.359117, 5.322488, 8.350204], [8.359127, 2.749631, 7.454286], [6.389111, 4.496473, 6.448527], [6.389153, 1.841935, 5.8501], [2.448985, 4.495732, 15.565268], [4.41932, 6.369321, 16.80086], [2.449269, 8.119447, 17.413106], [2.449276, 5.441619, 18.402788], [4.419184, 7.272113, 19.309547], [6.389143, 3.319776, 0.01131], [0.479501, 5.093718, 0.876948], [2.44941, 6.924213, 1.783707], [2.449416, 4.246385, 2.773388], [0.479365, 5.99651, 3.385634], [0.479801, 3.465269, 4.621226], [8.359033, 6.119067, 14.336395], [2.449374, 7.869359, 13.737968], [8.358959, 9.616201, 12.732208], [8.358968, 7.043344, 11.83629], [2.44927, 8.813643, 10.97956], [6.389143, 6.182916, 10.093247], [8.359116, 7.95702, 9.206934], [2.449417, 0.917657, 8.350204], [2.449427, 7.154462, 7.454286], [8.359011, 8.901304, 6.448527], [8.359053, 6.246765, 5.8501]]}}, {"cell": "Σ5(210) tilt boundary with one Ni", "site": "in place of one Pt, 0.1 Å from site 2, 10 neighbours at 2.41–3.06 Å and the next at 3.72, +1.2 µB", "energy_from_the_grain_eV": -0.149, "dft_version": "0.2.0", "k_mesh": [4, 4, 2], "energy_eV": -1096537.7789636133, "stress_GPa": [[5.7393, -0.0004, 0.0019], [-0.0004, 4.4379, -0.0413], [0.0019, -0.0413, -0.5395]], "total_site_moment_bohr_magnetons": 3.14, "start_made_by": "relaxation in the learned potential PET-OMat", "start_angstrom": {"symbols": ["Pt", "Pt", "Pt", "Pt", "Pt", "Pt", "Pt", "Pt", "Pt", "Pt", "Pt", "Pt", "Pt", "Pt", "Pt", "Pt", "Pt", "Pt", "Pt", "Pt", "Pt", "Pt", "Pt", "Pt", "Pt", "Pt", "Pt", "Pt", "Pt", "Pt", "Pt", "Pt", "Pt", "Pt", "Pt", "Pt", "Pt", "Pt", "Pt", "Pt", "Pt", "Pt", "Pt", "Pt", "Pt", "Pt", "Pt", "Pt", "Pt", "Pt", "Pt", "Pt", "Pt", "Pt", "Pt", "Pt", "Pt", "Pt", "Pt", "Pt", "Pt", "Pt", "Pt", "Pt", "Pt", "Pt", "Pt", "Ni", "Pt", "Pt", "Pt", "Pt", "Pt", "Pt", "Pt", "Pt", "Pt", "Pt", "Pt", "Pt", "Pt", "Pt", "Pt", "Pt", "Pt", "Pt", "Pt", "Pt"], "cell": [[7.8796, 0.0, 0.0], [0.0, 8.809661, 0.0], [1.9699, 1.321449, 20.163874]], "positions": [[4.417196, 8.744888, 15.550907], [6.392268, 2.021342, 16.805466], [4.421201, 3.81893, 17.37686], [4.421744, 9.91665, 18.392517], [6.383032, 2.957792, 19.299614], [0.488491, 7.792066, -0.003931], [2.4534, 0.75561, 0.873472], [4.417393, 2.587005, 1.778072], [4.42279, 8.713944, 2.771343], [2.452919, 1.656926, 3.384215], [2.449411, 7.879523, 4.622302], [2.462593, 1.650686, 14.351744], [4.416311, 3.445392, 13.789379], [2.472176, 5.170888, 12.762524], [2.455542, 2.598078, 11.854407], [4.416929, 4.363801, 10.99497], [8.357084, 1.729068, 10.109537], [2.446766, 3.507417, 9.218168], [4.417478, 5.28078, 8.355608], [4.417216, 2.705633, 7.462173], [2.445725, 4.446463, 6.457121], [2.447914, 1.785699, 5.857277], [6.381971, 4.482755, 15.573957], [8.362829, 6.455815, 16.779604], [6.353346, 8.168117, 17.403672], [6.354394, 5.535152, 18.337728], [8.361861, 7.338484, 19.280827], [2.452976, 3.392746, -0.012294], [4.415516, 5.156678, 0.845707], [6.392586, 6.984803, 1.759093], [6.391857, 4.308804, 2.753666], [4.427843, 6.056342, 3.369521], [4.420647, 3.475668, 4.624965], [4.417305, 6.097614, 14.496489], [6.408774, 7.805003, 13.770361], [4.41672, 9.568764, 12.749349], [4.41693, 6.988815, 11.899571], [6.381456, 8.761967, 11.005976], [2.450885, 6.133049, 10.11809], [4.416782, 7.903254, 9.237974], [6.385257, 0.8706, 8.367723], [6.38528, 7.106433, 7.464497], [4.416634, 8.847848, 6.474065], [4.415691, 6.196864, 5.844819], [8.356487, 8.936605, 15.604977], [2.452659, 2.021865, 16.804952], [8.360782, 3.806449, 17.432154], [8.362013, 9.930395, 18.411809], [2.462504, 2.9574, 19.299764], [4.416929, 7.791785, -0.004339], [6.392778, 0.759841, 0.869706], [0.488007, 2.586932, 1.778156], [0.481828, 8.713344, 2.771884], [6.393325, 1.659368, 3.381561], [6.387688, 7.882862, 4.621508], [6.369938, 1.65114, 14.351931], [8.357198, 3.392515, 13.731876], [6.361262, 5.171239, 12.762828], [6.378724, 2.598305, 11.854602], [8.356549, 4.362528, 10.994651], [4.416869, 1.730594, 10.110313], [6.387084, 3.506908, 9.218957], [8.35628, 5.281596, 8.358779], [8.356397, 2.70387, 7.461183], [6.387831, 4.44698, 6.457299], [6.385394, 1.785737, 5.85678], [2.452137, 4.48643, 15.575869], [4.421387, 6.434234, 16.871365], [2.488725, 8.168777, 17.405176], [2.489052, 5.534864, 18.339441], [4.422689, 7.330974, 19.255348], [6.392851, 3.393422, -0.002968], [0.490594, 5.156643, 0.846008], [2.452073, 6.984952, 1.769183], [2.452711, 4.313806, 2.769753], [0.477942, 6.055142, 3.370453], [0.477625, 3.474683, 4.624899], [8.356142, 6.023463, 14.340043], [2.425418, 7.80473, 13.769814], [8.356706, 9.573264, 12.74582], [8.35701, 6.994457, 11.859742], [2.452087, 8.761474, 11.00586], [6.382925, 6.133424, 10.119025], [8.356501, 7.906855, 9.230675], [2.44857, 0.871055, 8.367636], [2.448171, 7.10655, 7.464776], [8.356822, 8.84853, 6.472556], [8.356889, 6.199357, 5.846336]]}, "relaxed_by_dft_angstrom": {"symbols": ["Pt", "Pt", "Pt", "Pt", "Pt", "Pt", "Pt", "Pt", "Pt", "Pt", "Pt", "Pt", "Pt", "Pt", "Pt", "Pt", "Pt", "Pt", "Pt", "Pt", "Pt", "Pt", "Pt", "Pt", "Pt", "Pt", "Pt", "Pt", "Pt", "Pt", "Pt", "Pt", "Pt", "Pt", "Pt", "Pt", "Pt", "Pt", "Pt", "Pt", "Pt", "Pt", "Pt", "Pt", "Pt", "Pt", "Pt", "Pt", "Pt", "Pt", "Pt", "Pt", "Pt", "Pt", "Pt", "Pt", "Pt", "Pt", "Pt", "Pt", "Pt", "Pt", "Pt", "Pt", "Pt", "Pt", "Pt", "Ni", "Pt", "Pt", "Pt", "Pt", "Pt", "Pt", "Pt", "Pt", "Pt", "Pt", "Pt", "Pt", "Pt", "Pt", "Pt", "Pt", "Pt", "Pt", "Pt", "Pt"], "cell": [[7.8796, 0.0, 0.0], [0.0, 8.809661, 0.0], [1.9699, 1.321449, 20.163874]], "positions": [[4.418826, 8.752356, 15.534601], [6.393445, 2.003161, 16.81633], [4.420987, 3.787117, 17.379451], [4.421677, 9.903395, 18.397074], [6.378149, 2.960108, 19.308375], [0.489259, 7.786669, -0.011992], [2.451627, 0.757732, 0.877949], [4.411699, 2.589392, 1.788614], [4.422444, 8.718615, 2.766971], [2.451956, 1.664909, 3.388272], [2.449283, 7.895217, 4.621821], [2.452884, 1.652899, 14.357431], [4.417047, 3.438566, 13.790674], [2.468159, 5.170396, 12.764655], [2.455783, 2.599336, 11.855005], [4.416886, 4.367295, 10.999203], [8.356317, 1.730912, 10.110159], [2.448588, 3.510044, 9.22037], [4.417382, 5.284508, 8.355147], [4.417368, 2.706276, 7.462554], [2.44778, 4.445276, 6.46066], [2.447048, 1.788073, 5.860795], [6.386383, 4.486803, 15.583221], [8.361532, 6.422893, 16.782469], [6.353102, 8.149873, 17.38978], [6.345419, 5.524672, 18.331481], [8.361057, 7.327337, 19.277348], [2.451741, 3.391048, -0.007931], [4.410224, 5.155996, 0.845928], [6.391666, 6.984394, 1.748921], [6.39153, 4.316323, 2.753283], [4.428159, 6.068553, 3.36983], [4.423454, 3.489976, 4.624053], [4.418456, 6.078372, 14.483987], [6.396501, 7.806528, 13.76183], [4.41731, 9.573793, 12.753985], [4.417124, 6.99522, 11.885734], [6.381239, 8.764378, 11.002823], [2.454483, 6.135748, 10.113426], [4.417352, 7.908989, 9.226931], [6.384499, 0.874243, 8.366843], [6.38652, 7.109385, 7.459001], [4.419105, 8.848973, 6.467072], [4.415884, 6.195921, 5.845877], [8.359003, 8.910202, 15.599804], [2.450762, 2.003884, 16.815901], [8.360564, 3.791517, 17.454952], [8.361581, 9.931001, 18.42098], [2.465117, 2.960161, 19.308198], [4.414359, 7.786694, -0.012199], [6.391919, 0.760214, 0.874631], [0.491979, 2.589632, 1.78933], [0.480488, 8.718652, 2.76746], [6.391522, 1.664483, 3.382305], [6.389905, 7.894857, 4.617091], [6.381685, 1.653491, 14.357698], [8.357671, 3.398015, 13.732134], [6.366754, 5.170308, 12.764676], [6.378323, 2.598983, 11.855226], [8.356921, 4.365032, 10.994979], [4.41743, 1.734527, 10.112134], [6.385493, 3.510235, 9.220736], [8.356489, 5.284508, 8.362718], [8.356978, 2.704534, 7.464684], [6.387272, 4.448037, 6.461541], [6.386998, 1.792443, 5.858872], [2.452114, 4.489812, 15.585222], [4.421484, 6.443855, 16.868314], [2.487819, 8.150465, 17.390706], [2.497117, 5.524984, 18.332736], [4.421358, 7.321963, 19.245411], [6.391417, 3.386652, 0.019192], [0.493061, 5.156322, 0.846617], [2.451646, 6.989767, 1.768292], [2.451103, 4.324436, 2.775056], [0.475284, 6.068211, 3.371553], [0.475999, 3.492538, 4.628675], [8.357359, 6.041738, 14.334762], [2.439293, 7.806048, 13.761979], [8.357103, 9.571359, 12.745356], [8.357299, 6.99767, 11.851709], [2.452846, 8.76474, 11.002548], [6.379665, 6.135504, 10.114285], [8.356663, 7.910408, 9.22596], [2.449656, 0.874863, 8.367996], [2.448082, 7.110091, 7.459817], [8.355399, 8.847967, 6.467403], [8.358359, 6.197029, 5.849792]]}}, {"cell": "Σ5(210) tilt boundary with one Ni", "site": "in place of one Pt, 0.1 Å from site 1, 10 neighbours at 2.39–2.90 Å and the next at 3.71, +1.2 µB", "energy_from_the_grain_eV": -0.103, "dft_version": "0.2.0", "k_mesh": [4, 4, 2], "energy_eV": -1096537.7350653424, "stress_GPa": [[5.9188, 0.0018, -0.0024], [0.0018, 4.4731, 0.1531], [-0.0024, 0.1531, -0.6166]], "total_site_moment_bohr_magnetons": 3.71, "start_made_by": "relaxation in the learned potential PET-OMat", "start_angstrom": {"symbols": ["Pt", "Pt", "Pt", "Pt", "Pt", "Pt", "Pt", "Pt", "Pt", "Pt", "Pt", "Pt", "Pt", "Pt", "Pt", "Pt", "Pt", "Pt", "Pt", "Pt", "Pt", "Ni", "Pt", "Pt", "Pt", "Pt", "Pt", "Pt", "Pt", "Pt", "Pt", "Pt", "Pt", "Pt", "Pt", "Pt", "Pt", "Pt", "Pt", "Pt", "Pt", "Pt", "Pt", "Pt", "Pt", "Pt", "Pt", "Pt", "Pt", "Pt", "Pt", "Pt", "Pt", "Pt", "Pt", "Pt", "Pt", "Pt", "Pt", "Pt", "Pt", "Pt", "Pt", "Pt", "Pt", "Pt", "Pt", "Pt", "Pt", "Pt", "Pt", "Pt", "Pt", "Pt", "Pt", "Pt", "Pt", "Pt", "Pt", "Pt", "Pt", "Pt", "Pt", "Pt", "Pt", "Pt", "Pt", "Pt"], "cell": [[7.8796, 0.0, 0.0], [0.0, 8.809661, 0.0], [1.9699, 1.321449, 20.163874]], "positions": [[4.418579, 8.910227, 15.577853], [6.393573, 1.974382, 16.808377], [4.421767, 3.726772, 17.419802], [4.42244, 9.865398, 18.43096], [6.382539, 2.877536, 19.329446], [0.488212, 7.74299, 0.042379], [2.45238, 0.711853, 0.944284], [4.401756, 2.531391, 1.811124], [4.405862, 8.685173, 2.816891], [2.451587, 1.650918, 3.538038], [2.448655, 7.948967, 4.659853], [2.446337, 1.715608, 14.34103], [4.417275, 3.46384, 13.736133], [2.446748, 5.206195, 12.730366], [2.446789, 2.627667, 11.82981], [4.41441, 4.395769, 10.974652], [8.361387, 1.769677, 10.064671], [2.447104, 3.535786, 9.185821], [4.409015, 5.287419, 8.337704], [4.382667, 2.717266, 7.403067], [2.44753, 4.438516, 6.396867], [2.446709, 1.837091, 5.919835], [6.38806, 4.49721, 15.567891], [8.362065, 6.382413, 16.806353], [6.390332, 8.135077, 17.431399], [6.392149, 5.451326, 18.411092], [8.362657, 7.285866, 19.322477], [2.452676, 3.333067, 0.024825], [4.419451, 5.104036, 0.887312], [6.392031, 6.94909, 1.799161], [6.392003, 4.263476, 2.769622], [4.435731, 6.014347, 3.392334], [4.3897, 3.435098, 4.642939], [4.415264, 6.120682, 14.338891], [6.385087, 7.872114, 13.73201], [4.416232, 9.616049, 12.723256], [4.416967, 7.037808, 11.831679], [6.386613, 8.806721, 10.961767], [2.447369, 6.168131, 10.090608], [4.412627, 7.944515, 9.194683], [6.387145, 0.89865, 8.327019], [6.387293, 7.121599, 7.455886], [4.377571, 8.918452, 6.440753], [4.401835, 6.246941, 5.854022], [8.357015, 8.90129, 15.572133], [2.452247, 1.974157, 16.810929], [8.361445, 3.726928, 17.426517], [8.361577, 9.862587, 18.423771], [2.462533, 2.87806, 19.330083], [4.417074, 7.74307, 0.042528], [6.39248, 0.70475, 0.894395], [0.501627, 2.531473, 1.810976], [0.496501, 8.68542, 2.816538], [6.391143, 1.622241, 3.382463], [6.388606, 7.899234, 4.654694], [6.385965, 1.714082, 14.337296], [8.355621, 3.464164, 13.735957], [6.386334, 5.20745, 12.728355], [6.386983, 2.628649, 11.824006], [8.35878, 4.396088, 10.974844], [4.41279, 1.769836, 10.064819], [6.387199, 3.534465, 9.190152], [8.365228, 5.287609, 8.338304], [8.392036, 2.717339, 7.403085], [6.387339, 4.477852, 6.444673], [6.386972, 1.825119, 5.84411], [2.447214, 4.497731, 15.569634], [4.423476, 6.382059, 16.806693], [2.453151, 8.134879, 17.430827], [2.451851, 5.451864, 18.411004], [4.422604, 7.286048, 19.321932], [6.392143, 3.327575, 0.024267], [0.486567, 5.104145, 0.887611], [2.452345, 6.936794, 1.811641], [2.451699, 4.267369, 2.801921], [0.469408, 6.014958, 3.39281], [0.508772, 3.434145, 4.642206], [8.356793, 6.121379, 14.337795], [2.448069, 7.87289, 13.736185], [8.356779, 9.615861, 12.723314], [8.356309, 7.038173, 11.831094], [2.446821, 8.807992, 10.96623], [6.386641, 6.166724, 10.085035], [8.361225, 7.94434, 9.194671], [2.447484, 0.91666, 8.299463], [2.447416, 7.138381, 7.461823], [8.396474, 8.917991, 6.440873], [8.371769, 6.246555, 5.85464]]}, "relaxed_by_dft_angstrom": {"symbols": ["Pt", "Pt", "Pt", "Pt", "Pt", "Pt", "Pt", "Pt", "Pt", "Pt", "Pt", "Pt", "Pt", "Pt", "Pt", "Pt", "Pt", "Pt", "Pt", "Pt", "Pt", "Ni", "Pt", "Pt", "Pt", "Pt", "Pt", "Pt", "Pt", "Pt", "Pt", "Pt", "Pt", "Pt", "Pt", "Pt", "Pt", "Pt", "Pt", "Pt", "Pt", "Pt", "Pt", "Pt", "Pt", "Pt", "Pt", "Pt", "Pt", "Pt", "Pt", "Pt", "Pt", "Pt", "Pt", "Pt", "Pt", "Pt", "Pt", "Pt", "Pt", "Pt", "Pt", "Pt", "Pt", "Pt", "Pt", "Pt", "Pt", "Pt", "Pt", "Pt", "Pt", "Pt", "Pt", "Pt", "Pt", "Pt", "Pt", "Pt", "Pt", "Pt", "Pt", "Pt", "Pt", "Pt", "Pt", "Pt"], "cell": [[7.8796, 0.0, 0.0], [0.0, 8.809661, 0.0], [1.9699, 1.321449, 20.163874]], "positions": [[4.421075, 8.890029, 15.568784], [6.392804, 1.963695, 16.805916], [4.422211, 3.718774, 17.418411], [4.421711, 9.857815, 18.420251], [6.377796, 2.877614, 19.32074], [0.487599, 7.751633, 0.037906], [2.451627, 0.716294, 0.934673], [4.404439, 2.540375, 1.801475], [4.394479, 8.709754, 2.824546], [2.451, 1.710932, 3.530341], [2.449149, 7.983648, 4.676118], [2.446856, 1.706382, 14.342308], [4.416736, 3.457074, 13.746366], [2.447784, 5.199158, 12.742083], [2.447643, 2.623761, 11.832387], [4.408883, 4.394411, 10.986991], [8.362984, 1.771837, 10.058889], [2.447696, 3.530353, 9.183458], [4.40088, 5.269657, 8.342866], [4.375932, 2.707236, 7.383665], [2.448383, 4.427155, 6.378697], [2.447547, 1.760029, 5.919572], [6.38897, 4.483562, 15.566656], [8.362046, 6.373743, 16.811958], [6.389878, 8.12707, 17.428191], [6.390912, 5.450703, 18.412285], [8.36087, 7.287078, 19.325162], [2.451802, 3.336025, 0.022836], [4.415797, 5.117295, 0.886903], [6.391192, 6.973473, 1.793913], [6.391284, 4.283767, 2.746407], [4.444417, 6.046573, 3.392096], [4.402822, 3.477329, 4.632404], [4.416929, 6.115285, 14.342117], [6.387012, 7.867266, 13.725694], [4.417105, 9.615275, 12.721485], [4.415859, 7.037422, 11.83727], [6.387129, 8.808431, 10.957065], [2.447615, 6.162761, 10.098387], [4.412365, 7.936816, 9.200776], [6.387394, 0.892865, 8.321794], [6.387584, 7.082296, 7.475248], [4.390342, 8.899318, 6.456934], [4.402124, 6.238408, 5.860784], [8.355995, 8.880204, 15.563146], [2.450336, 1.966183, 16.810377], [8.358931, 3.719997, 17.427421], [8.360687, 9.858038, 18.418253], [2.464703, 2.878529, 19.322665], [4.415316, 7.751518, 0.038203], [6.390826, 0.714519, 0.888685], [0.498276, 2.540653, 1.801543], [0.507018, 8.70996, 2.824103], [6.391016, 1.643609, 3.376722], [6.3892, 7.926844, 4.66591], [6.387734, 1.706009, 14.33401], [8.358321, 3.457533, 13.745892], [6.387058, 5.203085, 12.733775], [6.387077, 2.628234, 11.823266], [8.36555, 4.394627, 10.987054], [4.41171, 1.771552, 10.059099], [6.387252, 3.535015, 9.20198], [8.374108, 5.269694, 8.34304], [8.399463, 2.707278, 7.383908], [6.387667, 4.458451, 6.452799], [6.387847, 1.819195, 5.840066], [2.448306, 4.491694, 15.577315], [4.421075, 6.372094, 16.810277], [2.451646, 8.129478, 17.427675], [2.451817, 5.451096, 18.413546], [4.421623, 7.289225, 19.322054], [6.390899, 3.328732, 0.016933], [0.487131, 5.117412, 0.886538], [2.451407, 6.956686, 1.816208], [2.451156, 4.302006, 2.780696], [0.458622, 6.046991, 3.391976], [0.497216, 3.47644, 4.632476], [8.357714, 6.113172, 14.342207], [2.448502, 7.866376, 13.740685], [8.357537, 9.615626, 12.72054], [8.358669, 7.037836, 11.83755], [2.447533, 8.806819, 10.971307], [6.387223, 6.160496, 10.096756], [8.362421, 7.936766, 9.200996], [2.44779, 0.914222, 8.298993], [2.447748, 7.128818, 7.469537], [8.3852, 8.898912, 6.457305], [8.372695, 6.237484, 5.860945]]}}, {"cell": "Σ5(210) tilt boundary with one Ni", "site": "in place of one Pt, 0.0 Å from site 8, 12 neighbours at 2.63–2.83 Å and the next at 3.88, +1.1 µB", "energy_from_the_grain_eV": -0.012, "dft_version": "0.2.0", "k_mesh": [4, 4, 2], "energy_eV": -1096537.6468086322, "stress_GPa": [[5.7531, 0.0039, -0.0004], [0.0039, 4.3286, -0.1737], [-0.0004, -0.1737, -0.7093]], "total_site_moment_bohr_magnetons": 4.63, "start_made_by": "relaxation in the learned potential PET-OMat", "start_angstrom": {"symbols": ["Pt", "Pt", "Pt", "Pt", "Pt", "Pt", "Pt", "Pt", "Pt", "Pt", "Pt", "Pt", "Pt", "Pt", "Ni", "Pt", "Pt", "Pt", "Pt", "Pt", "Pt", "Pt", "Pt", "Pt", "Pt", "Pt", "Pt", "Pt", "Pt", "Pt", "Pt", "Pt", "Pt", "Pt", "Pt", "Pt", "Pt", "Pt", "Pt", "Pt", "Pt", "Pt", "Pt", "Pt", "Pt", "Pt", "Pt", "Pt", "Pt", "Pt", "Pt", "Pt", "Pt", "Pt", "Pt", "Pt", "Pt", "Pt", "Pt", "Pt", "Pt", "Pt", "Pt", "Pt", "Pt", "Pt", "Pt", "Pt", "Pt", "Pt", "Pt", "Pt", "Pt", "Pt", "Pt", "Pt", "Pt", "Pt", "Pt", "Pt", "Pt", "Pt", "Pt", "Pt", "Pt", "Pt", "Pt", "Pt"], "cell": [[7.8796, 0.0, 0.0], [0.0, 8.809661, 0.0], [1.9699, 1.321449, 20.163874]], "positions": [[4.407166, 8.913682, 15.546838], [6.393762, 1.98752, 16.795305], [4.419596, 3.733305, 17.406184], [4.421045, 9.860665, 18.395377], [6.393555, 2.879652, 19.307623], [0.482755, 7.735742, 0.011425], [2.451956, 0.698752, 0.876254], [4.423041, 2.528109, 1.787292], [4.422724, 8.65985, 2.780097], [2.451313, 1.599602, 3.387915], [2.449038, 7.879063, 4.636969], [2.445975, 1.729883, 14.288265], [4.408487, 3.445388, 13.708506], [2.446444, 5.136005, 12.723149], [2.446395, 2.624872, 11.832566], [4.391373, 4.379161, 11.003085], [8.383004, 1.783264, 10.132706], [2.446717, 3.529248, 9.271082], [4.40914, 5.313141, 8.377385], [4.409523, 2.739741, 7.483822], [2.446449, 4.488835, 6.474495], [2.447451, 1.840993, 5.854279], [6.387839, 4.521399, 15.57127], [8.357282, 6.39271, 16.79464], [6.391848, 8.144328, 17.405767], [6.392015, 5.458518, 18.404508], [8.363319, 7.284814, 19.309903], [2.451895, 3.330763, 0.010971], [4.422963, 5.104558, 0.883097], [6.391946, 6.93351, 1.789361], [6.39258, 4.254561, 2.781708], [4.421188, 6.007264, 3.395838], [4.418208, 3.480352, 4.638132], [4.400648, 6.093752, 14.329973], [6.386162, 7.849446, 13.729849], [4.398083, 9.634309, 12.723384], [4.399841, 7.04092, 11.843821], [6.38632, 8.816933, 10.989625], [2.446893, 6.176586, 10.110444], [4.410067, 7.962566, 9.226203], [6.387198, 0.915329, 8.364478], [6.387176, 7.14774, 7.475192], [4.419132, 8.895586, 6.461641], [4.419256, 6.236213, 5.865561], [8.367619, 8.913834, 15.546724], [2.452833, 1.978597, 16.776005], [8.364226, 3.73361, 17.406435], [8.363526, 9.860035, 18.39622], [2.452269, 2.876625, 19.297217], [4.423041, 7.736825, 0.01155], [6.393881, 0.698943, 0.879227], [0.481486, 2.52531, 1.780889], [0.481031, 8.658687, 2.779993], [6.393177, 1.601243, 3.394039], [6.38854, 7.876369, 4.637952], [6.385419, 1.698946, 14.333423], [8.363569, 3.445674, 13.709101], [6.386386, 5.206421, 12.727041], [6.386612, 2.6334, 11.843613], [8.38116, 4.37954, 11.003128], [4.390556, 1.783554, 10.132807], [6.386576, 3.54391, 9.239464], [8.364632, 5.313111, 8.377243], [8.364414, 2.739394, 7.483421], [6.38761, 4.487356, 6.489967], [6.386025, 1.84627, 5.862821], [2.447498, 4.486411, 15.554584], [4.428772, 6.392833, 16.794453], [2.451962, 8.135971, 17.407172], [2.452589, 5.458746, 18.397386], [4.422343, 7.285018, 19.309669], [6.393565, 3.331457, 0.011172], [0.483301, 5.104208, 0.883099], [2.452671, 6.934398, 1.788319], [2.450987, 4.253231, 2.78042], [0.484045, 6.006838, 3.396165], [0.478843, 3.475997, 4.636293], [8.371436, 6.095082, 14.330074], [2.447118, 7.865226, 13.747738], [8.374527, 9.63407, 12.723551], [8.373088, 7.041103, 11.843739], [2.446668, 8.849594, 11.002028], [6.38677, 6.184438, 10.108595], [8.363494, 7.962607, 9.226077], [2.447211, 0.913964, 8.359356], [2.447278, 7.149064, 7.466575], [8.354925, 8.896161, 6.461127], [8.354262, 6.236776, 5.865347]]}, "relaxed_by_dft_angstrom": {"symbols": ["Pt", "Pt", "Pt", "Pt", "Pt", "Pt", "Pt", "Pt", "Pt", "Pt", "Pt", "Pt", "Pt", "Pt", "Ni", "Pt", "Pt", "Pt", "Pt", "Pt", "Pt", "Pt", "Pt", "Pt", "Pt", "Pt", "Pt", "Pt", "Pt", "Pt", "Pt", "Pt", "Pt", "Pt", "Pt", "Pt", "Pt", "Pt", "Pt", "Pt", "Pt", "Pt", "Pt", "Pt", "Pt", "Pt", "Pt", "Pt", "Pt", "Pt", "Pt", "Pt", "Pt", "Pt", "Pt", "Pt", "Pt", "Pt", "Pt", "Pt", "Pt", "Pt", "Pt", "Pt", "Pt", "Pt", "Pt", "Pt", "Pt", "Pt", "Pt", "Pt", "Pt", "Pt", "Pt", "Pt", "Pt", "Pt", "Pt", "Pt", "Pt", "Pt", "Pt", "Pt", "Pt", "Pt", "Pt", "Pt"], "cell": [[7.8796, 0.0, 0.0], [0.0, 8.809661, 0.0], [1.9699, 1.321449, 20.163874]], "positions": [[4.408878, 8.895566, 15.537782], [6.392646, 1.996982, 16.794546], [4.421703, 3.740409, 17.409077], [4.419915, 9.863833, 18.389906], [6.392295, 2.882337, 19.309139], [0.481993, 7.737278, 0.006058], [2.453077, 0.700142, 0.875487], [4.423202, 2.53217, 1.791556], [4.422471, 8.663136, 2.774121], [2.450769, 1.603378, 3.386323], [2.450072, 7.880439, 4.628674], [2.447267, 1.703754, 14.297273], [4.408307, 3.433088, 13.707936], [2.447113, 5.121406, 12.725497], [2.446903, 2.623836, 11.837608], [4.396357, 4.381292, 11.010163], [8.38431, 1.784879, 10.139637], [2.446716, 3.520736, 9.282185], [4.406914, 5.313636, 8.386762], [4.409394, 2.735487, 7.487465], [2.446406, 4.484637, 6.483908], [2.448035, 1.841615, 5.85235], [6.38864, 4.541593, 15.57661], [8.355659, 6.396232, 16.794558], [6.391183, 8.151346, 17.402438], [6.391546, 5.463191, 18.406938], [8.364007, 7.286602, 19.306801], [2.451423, 3.333491, 0.014355], [4.422347, 5.10778, 0.884271], [6.391701, 6.93339, 1.784957], [6.391505, 4.25601, 2.786281], [4.420988, 6.016136, 3.396417], [4.421156, 3.494878, 4.64577], [4.395256, 6.084109, 14.328499], [6.387397, 7.836144, 13.722838], [4.397951, 9.628399, 12.725532], [4.397267, 7.039806, 11.837259], [6.386823, 8.820161, 10.984746], [2.446761, 6.173578, 10.111176], [4.404459, 7.968985, 9.217079], [6.387231, 0.914843, 8.359544], [6.387281, 7.149121, 7.470863], [4.419171, 8.892508, 6.446089], [4.416304, 6.229135, 5.87024], [8.367793, 8.896175, 15.537787], [2.451772, 1.994497, 16.781781], [8.36044, 3.741084, 17.409715], [8.363739, 9.864405, 18.391427], [2.45169, 2.878524, 19.302748], [4.422243, 7.73733, 0.004702], [6.39099, 0.70033, 0.879346], [0.481021, 2.526865, 1.783856], [0.480929, 8.660517, 2.773712], [6.393533, 1.601507, 3.394648], [6.389201, 7.869027, 4.631688], [6.386413, 1.683219, 14.335542], [8.365641, 3.433038, 13.708727], [6.38693, 5.208119, 12.730138], [6.386816, 2.632725, 11.851131], [8.376777, 4.381464, 11.010329], [4.389605, 1.784698, 10.138893], [6.387015, 3.544125, 9.247467], [8.366682, 5.313685, 8.385938], [8.365019, 2.734923, 7.48716], [6.388, 4.487176, 6.507177], [6.386401, 1.850053, 5.863254], [2.448623, 4.48342, 15.550878], [4.428028, 6.396232, 16.794357], [2.4509, 8.143086, 17.400282], [2.45205, 5.459541, 18.397956], [4.419507, 7.28637, 19.306627], [6.392631, 3.333594, 0.01456], [0.481783, 5.105789, 0.884522], [2.452121, 6.933932, 1.783635], [2.451438, 4.256236, 2.784548], [0.483108, 6.013362, 3.39625], [0.478106, 3.487607, 4.641926], [8.378719, 6.084075, 14.328675], [2.447326, 7.856108, 13.740206], [8.375864, 9.628497, 12.725892], [8.376505, 7.039753, 11.837423], [2.446978, 8.855224, 11.000477], [6.387063, 6.196604, 10.104656], [8.369424, 7.969235, 9.21699], [2.447042, 0.916067, 8.355662], [2.447088, 7.151099, 7.463034], [8.355515, 8.893115, 6.445615], [8.357441, 6.229572, 5.869154]]}}, {"cell": "Σ5(210) tilt boundary with one Ni", "site": "interstitial, 7 neighbours at 2.45–2.50 Å and the next at 2.85, +0.9 µB", "energy_from_the_grain_eV": 0.033, "dft_version": "0.2.0", "k_mesh": [4, 4, 2], "energy_eV": -1109074.3634685117, "stress_GPa": [[3.4262, 0.0048, -0.0027], [0.0048, 1.9909, -0.2327], [-0.0027, -0.2327, -3.0381]], "total_site_moment_bohr_magnetons": 2.94, "start_made_by": "relaxation in the learned potential PET-OMat", "start_angstrom": {"symbols": ["Pt", "Pt", "Pt", "Pt", "Pt", "Pt", "Pt", "Pt", "Pt", "Pt", "Pt", "Pt", "Pt", "Pt", "Pt", "Pt", "Pt", "Pt", "Pt", "Pt", "Pt", "Pt", "Pt", "Pt", "Pt", "Pt", "Pt", "Pt", "Pt", "Pt", "Pt", "Pt", "Pt", "Pt", "Pt", "Pt", "Pt", "Pt", "Pt", "Pt", "Pt", "Pt", "Pt", "Pt", "Pt", "Pt", "Pt", "Pt", "Pt", "Pt", "Pt", "Pt", "Pt", "Pt", "Pt", "Pt", "Pt", "Pt", "Pt", "Pt", "Pt", "Pt", "Pt", "Pt", "Pt", "Pt", "Pt", "Pt", "Pt", "Pt", "Pt", "Pt", "Pt", "Pt", "Pt", "Pt", "Pt", "Pt", "Pt", "Pt", "Pt", "Pt", "Pt", "Pt", "Pt", "Pt", "Pt", "Pt", "Ni"], "cell": [[7.8796, 0.0, 0.0], [0.0, 8.809661, 0.0], [1.9699, 1.321449, 20.163874]], "positions": [[4.434246, 8.890473, 15.591968], [6.38938, 1.937506, 16.823918], [4.473272, 3.829733, 17.391741], [4.399306, 9.961252, 18.45907], [6.389694, 2.950406, 19.306208], [0.480144, 7.786308, 0.06912], [2.470342, 0.745516, 0.915111], [4.41975, 2.571365, 1.814487], [4.418077, 8.703457, 2.813567], [2.43762, 1.643043, 3.403411], [2.449076, 7.87655, 4.635342], [2.446045, 1.641993, 14.376817], [4.367469, 3.410679, 13.6846], [2.447486, 5.185054, 12.699689], [2.447353, 2.584313, 11.834972], [4.421452, 4.352909, 10.959465], [8.357021, 1.735795, 10.083251], [2.44752, 3.510711, 9.203937], [4.420752, 5.289727, 8.347385], [4.417693, 2.724432, 7.456862], [2.4468, 4.478169, 6.461202], [2.449206, 1.826646, 5.863055], [6.388089, 4.140774, 15.395054], [8.580691, 6.44823, 16.837894], [6.388335, 8.214214, 17.617903], [6.389766, 5.54583, 18.364199], [8.379259, 7.327602, 19.346945], [2.467112, 3.361932, 0.035587], [4.420636, 5.140258, 0.885713], [6.389401, 6.973464, 1.811101], [6.388863, 4.293236, 2.792264], [4.420821, 6.034068, 3.391272], [4.415147, 3.476792, 4.635132], [4.377795, 6.085835, 14.327359], [6.386112, 7.861758, 13.567753], [4.391898, 9.574161, 12.71031], [4.40296, 6.985316, 11.801974], [6.386783, 8.770699, 10.948747], [2.447485, 6.137263, 10.06941], [4.418689, 7.920883, 9.191409], [6.386942, 0.88236, 8.337671], [6.385875, 7.127591, 7.450309], [4.420062, 8.882766, 6.445227], [4.414351, 6.224798, 5.853705], [8.335003, 8.886152, 15.58986], [2.452105, 2.123493, 16.814369], [8.306126, 3.827908, 17.392151], [8.379592, 9.962072, 18.457989], [2.450922, 2.903436, 19.35314], [4.419854, 7.791073, 0.065451], [6.37025, 0.744901, 0.913117], [0.480138, 2.566961, 1.801442], [0.481396, 8.698098, 2.805865], [6.402293, 1.638057, 3.3992], [6.3867, 7.875013, 4.632642], [6.386011, 1.639682, 14.329698], [8.406602, 3.410279, 13.683594], [6.386234, 5.158742, 12.723608], [6.386574, 2.581038, 11.833055], [8.352493, 4.352619, 10.960714], [4.417025, 1.735572, 10.083113], [6.38685, 3.506461, 9.200495], [8.35368, 5.287993, 8.350241], [8.356477, 2.723319, 7.456163], [6.387161, 4.481368, 6.455208], [6.384767, 1.836023, 5.85607], [2.446564, 4.495109, 15.542178], [4.196155, 6.449903, 16.837759], [2.447824, 8.328975, 17.461905], [2.449397, 5.432971, 18.50138], [4.40024, 7.327246, 19.347293], [6.373708, 3.361532, 0.03557], [0.480467, 5.139804, 0.907434], [2.450028, 6.973256, 1.81159], [2.45058, 4.295614, 2.791232], [0.47936, 6.038371, 3.40005], [0.48063, 3.480414, 4.636902], [8.394626, 6.084755, 14.327379], [2.446503, 7.841808, 13.72051], [8.380878, 9.574316, 12.710363], [8.371149, 6.98499, 11.802032], [2.446687, 8.765478, 10.951173], [6.387039, 6.134775, 10.086923], [8.355331, 7.920622, 9.19116], [2.447766, 0.885543, 8.343536], [2.44836, 7.131696, 7.450705], [8.35424, 8.885296, 6.447496], [8.358954, 6.229125, 5.860986], [6.387318, 6.665018, 15.720609]]}, "relaxed_by_dft_angstrom": {"symbols": ["Pt", "Pt", "Pt", "Pt", "Pt", "Pt", "Pt", "Pt", "Pt", "Pt", "Pt", "Pt", "Pt", "Pt", "Pt", "Pt", "Pt", "Pt", "Pt", "Pt", "Pt", "Pt", "Pt", "Pt", "Pt", "Pt", "Pt", "Pt", "Pt", "Pt", "Pt", "Pt", "Pt", "Pt", "Pt", "Pt", "Pt", "Pt", "Pt", "Pt", "Pt", "Pt", "Pt", "Pt", "Pt", "Pt", "Pt", "Pt", "Pt", "Pt", "Pt", "Pt", "Pt", "Pt", "Pt", "Pt", "Pt", "Pt", "Pt", "Pt", "Pt", "Pt", "Pt", "Pt", "Pt", "Pt", "Pt", "Pt", "Pt", "Pt", "Pt", "Pt", "Pt", "Pt", "Pt", "Pt", "Pt", "Pt", "Pt", "Pt", "Pt", "Pt", "Pt", "Pt", "Pt", "Pt", "Pt", "Pt", "Ni"], "cell": [[7.8796, 0.0, 0.0], [0.0, 8.809661, 0.0], [1.9699, 1.321449, 20.163874]], "positions": [[4.428864, 8.93042, 15.610472], [6.388732, 1.94039, 16.821309], [4.468525, 3.804361, 17.385393], [4.400667, 9.951926, 18.462404], [6.38768, 2.94688, 19.308782], [0.479466, 7.78266, 0.070841], [2.469539, 0.742502, 0.920811], [4.41902, 2.575349, 1.812769], [4.416201, 8.705117, 2.809], [2.440611, 1.653125, 3.405097], [2.450732, 7.886131, 4.635908], [2.447377, 1.662623, 14.375433], [4.374338, 3.412965, 13.686157], [2.447935, 5.179833, 12.703354], [2.4479, 2.586151, 11.831459], [4.418715, 4.352971, 10.958455], [8.35883, 1.732939, 10.087264], [2.447876, 3.511721, 9.197], [4.420534, 5.2932, 8.344321], [4.420467, 2.72437, 7.457015], [2.447928, 4.475632, 6.456033], [2.448743, 1.824558, 5.867157], [6.387594, 4.173273, 15.392568], [8.581244, 6.438571, 16.841755], [6.388713, 8.214866, 17.607306], [6.388702, 5.537531, 18.34621], [8.381835, 7.323609, 19.344372], [2.465399, 3.356657, 0.032053], [4.41916, 5.136635, 0.876737], [6.390492, 6.972758, 1.808154], [6.38779, 4.296202, 2.787564], [4.421247, 6.037954, 3.385734], [4.416548, 3.481581, 4.635775], [4.385413, 6.094413, 14.32719], [6.387561, 7.863576, 13.573251], [4.388165, 9.567772, 12.72068], [4.39445, 6.985964, 11.799521], [6.387162, 8.76792, 10.956031], [2.447653, 6.135102, 10.065141], [4.418052, 7.921521, 9.189899], [6.387117, 0.882773, 8.345713], [6.385772, 7.128495, 7.447496], [4.422082, 8.881943, 6.445688], [4.414844, 6.223996, 5.850609], [8.346495, 8.928711, 15.60939], [2.449042, 2.105404, 16.822886], [8.308123, 3.803981, 17.384994], [8.376628, 9.952719, 18.462654], [2.449929, 2.893668, 19.364941], [4.418523, 7.783546, 0.060978], [6.368121, 0.742587, 0.918571], [0.478828, 2.568656, 1.806076], [0.481591, 8.70347, 2.811496], [6.396355, 1.644856, 3.40141], [6.386363, 7.877797, 4.629569], [6.387502, 1.640125, 14.323035], [8.400612, 3.412929, 13.685706], [6.387011, 5.164399, 12.715454], [6.387031, 2.580583, 11.83042], [8.355779, 4.352579, 10.959258], [4.415803, 1.733209, 10.087315], [6.387195, 3.509396, 9.201847], [8.354021, 5.291062, 8.347155], [8.354769, 2.722551, 7.456989], [6.387478, 4.479225, 6.453548], [6.386806, 1.831079, 5.860749], [2.448235, 4.501945, 15.540552], [4.195353, 6.43912, 16.842158], [2.448233, 8.309529, 17.458201], [2.448508, 5.408055, 18.491456], [4.395803, 7.323676, 19.344699], [6.372116, 3.355762, 0.031831], [0.478921, 5.137444, 0.901291], [2.447499, 6.971298, 1.810339], [2.450346, 4.300165, 2.785833], [0.477043, 6.042583, 3.397115], [0.48118, 3.490054, 4.636068], [8.389887, 6.093792, 14.326564], [2.447738, 7.844321, 13.744231], [8.386509, 9.56786, 12.720257], [8.380006, 6.985739, 11.799009], [2.447407, 8.763609, 10.95374], [6.38691, 6.137354, 10.084868], [8.356793, 7.921007, 9.189051], [2.447892, 0.888179, 8.346724], [2.449537, 7.133058, 7.444924], [8.353278, 8.882597, 6.445716], [8.359995, 6.227503, 5.859691], [6.387968, 6.656624, 15.720828]]}}, {"cell": "clean Σ9(221) tilt boundary", "k_mesh": [4, 4, 2], "energy_eV": -1203525.8249037806, "stress_GPa": [[3.3946, -0.0, -0.0], [-0.0, 2.3259, 0.1208], [-0.0, 0.1208, -1.2792]], "total_site_moment_bohr_magnetons": 0.0, "start_made_by": "relaxation in the learned potential PET-OMat", "start_angstrom": {"symbols": ["Pt", "Pt", "Pt", "Pt", "Pt", "Pt", "Pt", "Pt", "Pt", "Pt", "Pt", "Pt", "Pt", "Pt", "Pt", "Pt", "Pt", "Pt", "Pt", "Pt", "Pt", "Pt", "Pt", "Pt", "Pt", "Pt", "Pt", "Pt", "Pt", "Pt", "Pt", "Pt", "Pt", "Pt", "Pt", "Pt", "Pt", "Pt", "Pt", "Pt", "Pt", "Pt", "Pt", "Pt", "Pt", "Pt", "Pt", "Pt", "Pt", "Pt", "Pt", "Pt", "Pt", "Pt", "Pt", "Pt", "Pt", "Pt", "Pt", "Pt", "Pt", "Pt", "Pt", "Pt", "Pt", "Pt", "Pt", "Pt", "Pt", "Pt", "Pt", "Pt", "Pt", "Pt", "Pt", "Pt", "Pt", "Pt", "Pt", "Pt", "Pt", "Pt", "Pt", "Pt", "Pt", "Pt", "Pt", "Pt", "Pt", "Pt", "Pt", "Pt", "Pt", "Pt", "Pt", "Pt"], "cell": [[8.357578, -0.0, -0.0], [-0.0, 8.357578, -0.0], [0.0, -0.835758, 21.700238]], "positions": [[0.687233, 4.968288, 16.364785], [2.080163, 0.817056, 17.518938], [0.687233, 3.093377, 18.173391], [2.080163, 5.440417, 18.677649], [0.687233, -0.65236, 19.332204], [2.080163, 1.646918, 20.132494], [0.687233, 4.044079, 20.742742], [2.080163, 6.387118, 21.317211], [0.687233, 1.113119, 0.409642], [2.080163, 3.456158, 0.984111], [0.687233, 5.853319, 1.594359], [2.080163, 8.152597, 2.394649], [0.687233, 2.059821, 3.049204], [2.080163, 4.40686, 3.553462], [0.687233, 6.683182, 4.207915], [2.080163, 2.531949, 5.362068], [2.080163, 7.262632, 15.732146], [0.687233, 1.244306, 15.19602], [2.080163, 3.504013, 14.542173], [0.687233, 5.818249, 13.769785], [2.080163, -0.184557, 13.14174], [0.687233, 2.145994, 12.554243], [2.080163, 4.441418, 11.825982], [0.687233, 6.758152, 11.163267], [2.080163, 0.742085, 10.563586], [0.687233, 3.058819, 9.900871], [2.080163, 5.354244, 9.17261], [0.687233, 7.684794, 8.585113], [2.080163, 1.681988, 7.957068], [0.687233, 3.996224, 7.18468], [2.080163, 6.255931, 6.530833], [0.687233, 0.237605, 5.994707], [3.473093, 4.968288, 16.364785], [4.866022, 0.817056, 17.518938], [3.473093, 3.093377, 18.173391], [4.866022, 5.440417, 18.677649], [3.473093, -0.65236, 19.332204], [4.866022, 1.646918, 20.132494], [3.473093, 4.044079, 20.742742], [4.866022, 6.387118, 21.317211], [3.473093, 1.113119, 0.409642], [4.866022, 3.456158, 0.984111], [3.473093, 5.853319, 1.594359], [4.866022, 8.152597, 2.394649], [3.473093, 2.059821, 3.049204], [4.866022, 4.40686, 3.553462], [3.473093, 6.683182, 4.207915], [4.866022, 2.531949, 5.362068], [4.866022, 7.262632, 15.732146], [3.473093, 1.244306, 15.19602], [4.866022, 3.504013, 14.542173], [3.473093, 5.818249, 13.769785], [4.866022, -0.184557, 13.14174], [3.473093, 2.145994, 12.554243], [4.866022, 4.441418, 11.825982], [3.473093, 6.758152, 11.163267], [4.866022, 0.742085, 10.563586], [3.473093, 3.058819, 9.900871], [4.866022, 5.354244, 9.17261], [3.473093, 7.684794, 8.585113], [4.866022, 1.681988, 7.957068], [3.473093, 3.996224, 7.18468], [4.866022, 6.255931, 6.530833], [3.473093, 0.237605, 5.994707], [6.258952, 4.968288, 16.364785], [7.651882, 0.817056, 17.518938], [6.258952, 3.093377, 18.173391], [7.651882, 5.440417, 18.677649], [6.258952, -0.65236, 19.332204], [7.651882, 1.646918, 20.132494], [6.258952, 4.044079, 20.742742], [7.651882, 6.387118, 21.317211], [6.258952, 1.113119, 0.409642], [7.651882, 3.456158, 0.984111], [6.258952, 5.853319, 1.594359], [7.651882, 8.152597, 2.394649], [6.258952, 2.059821, 3.049204], [7.651882, 4.40686, 3.553462], [6.258952, 6.683182, 4.207915], [7.651882, 2.531949, 5.362068], [7.651882, 7.262632, 15.732146], [6.258952, 1.244306, 15.19602], [7.651882, 3.504013, 14.542173], [6.258952, 5.818249, 13.769785], [7.651882, -0.184557, 13.14174], [6.258952, 2.145994, 12.554243], [7.651882, 4.441418, 11.825982], [6.258952, 6.758152, 11.163267], [7.651882, 0.742085, 10.563586], [6.258952, 3.058819, 9.900871], [7.651882, 5.354244, 9.17261], [6.258952, 7.684794, 8.585113], [7.651882, 1.681988, 7.957068], [6.258952, 3.996224, 7.18468], [7.651882, 6.255931, 6.530833], [6.258952, 0.237605, 5.994707]]}, "relaxed_by_dft_angstrom": {"symbols": ["Pt", "Pt", "Pt", "Pt", "Pt", "Pt", "Pt", "Pt", "Pt", "Pt", "Pt", "Pt", "Pt", "Pt", "Pt", "Pt", "Pt", "Pt", "Pt", "Pt", "Pt", "Pt", "Pt", "Pt", "Pt", "Pt", "Pt", "Pt", "Pt", "Pt", "Pt", "Pt", "Pt", "Pt", "Pt", "Pt", "Pt", "Pt", "Pt", "Pt", "Pt", "Pt", "Pt", "Pt", "Pt", "Pt", "Pt", "Pt", "Pt", "Pt", "Pt", "Pt", "Pt", "Pt", "Pt", "Pt", "Pt", "Pt", "Pt", "Pt", "Pt", "Pt", "Pt", "Pt", "Pt", "Pt", "Pt", "Pt", "Pt", "Pt", "Pt", "Pt", "Pt", "Pt", "Pt", "Pt", "Pt", "Pt", "Pt", "Pt", "Pt", "Pt", "Pt", "Pt", "Pt", "Pt", "Pt", "Pt", "Pt", "Pt", "Pt", "Pt", "Pt", "Pt", "Pt", "Pt"], "cell": [[8.357578, 0.0, 0.0], [0.0, 8.357578, 0.0], [0.0, -0.835758, 21.700238]], "positions": [[0.687233, 4.967512, 16.358728], [2.080163, 0.787674, 17.532526], [0.687233, 3.085748, 18.166855], [2.080163, 5.41784, 18.670108], [0.687233, -0.672473, 19.336219], [2.080163, 1.645806, 20.129926], [0.687233, 4.046754, 20.746951], [2.080163, 6.384783, 21.322869], [0.687233, 1.115454, 0.403984], [2.080163, 3.453483, 0.979902], [0.687233, 5.854431, 1.596927], [2.080163, 8.172711, 2.390634], [0.687233, 2.082397, 3.056745], [2.080163, 4.414489, 3.559998], [0.687233, 6.712563, 4.194327], [2.080163, 2.532725, 5.368125], [2.080163, 7.266, 15.711458], [0.687233, 1.245569, 15.215263], [2.080163, 3.506523, 14.548405], [0.687233, 5.819234, 13.757438], [2.080163, -0.182701, 13.127717], [0.687233, 2.153963, 12.572871], [2.080163, 4.440197, 11.824924], [0.687233, 6.74884, 11.146258], [2.080163, 0.751398, 10.580595], [0.687233, 3.06004, 9.901929], [2.080163, 5.346274, 9.153982], [0.687233, 7.682938, 8.599136], [2.080163, 1.681003, 7.969415], [0.687233, 3.993714, 7.178448], [2.080163, 6.254669, 6.51159], [0.687233, 0.234237, 6.015395], [3.473093, 4.967512, 16.358728], [4.866022, 0.787674, 17.532526], [3.473093, 3.085748, 18.166855], [4.866022, 5.41784, 18.670108], [3.473093, -0.672473, 19.336219], [4.866022, 1.645806, 20.129926], [3.473093, 4.046754, 20.746951], [4.866022, 6.384783, 21.322869], [3.473093, 1.115454, 0.403984], [4.866022, 3.453483, 0.979902], [3.473093, 5.854431, 1.596927], [4.866022, 8.172711, 2.390634], [3.473093, 2.082397, 3.056745], [4.866022, 4.414489, 3.559998], [3.473093, 6.712563, 4.194327], [4.866022, 2.532725, 5.368125], [4.866022, 7.266, 15.711458], [3.473093, 1.245569, 15.215263], [4.866022, 3.506523, 14.548405], [3.473093, 5.819234, 13.757438], [4.866022, -0.182701, 13.127717], [3.473093, 2.153963, 12.572871], [4.866022, 4.440197, 11.824924], [3.473093, 6.74884, 11.146258], [4.866022, 0.751398, 10.580595], [3.473093, 3.06004, 9.901929], [4.866022, 5.346274, 9.153982], [3.473093, 7.682938, 8.599136], [4.866022, 1.681003, 7.969415], [3.473093, 3.993714, 7.178448], [4.866022, 6.254669, 6.51159], [3.473093, 0.234237, 6.015395], [6.258952, 4.967512, 16.358728], [7.651882, 0.787674, 17.532526], [6.258952, 3.085748, 18.166855], [7.651882, 5.41784, 18.670108], [6.258952, -0.672473, 19.336219], [7.651882, 1.645806, 20.129926], [6.258952, 4.046754, 20.746951], [7.651882, 6.384783, 21.322869], [6.258952, 1.115454, 0.403984], [7.651882, 3.453483, 0.979902], [6.258952, 5.854431, 1.596927], [7.651882, 8.172711, 2.390634], [6.258952, 2.082397, 3.056745], [7.651882, 4.414489, 3.559998], [6.258952, 6.712563, 4.194327], [7.651882, 2.532725, 5.368125], [7.651882, 7.266, 15.711458], [6.258952, 1.245569, 15.215263], [7.651882, 3.506523, 14.548405], [6.258952, 5.819234, 13.757438], [7.651882, -0.182701, 13.127717], [6.258952, 2.153963, 12.572871], [7.651882, 4.440197, 11.824924], [6.258952, 6.74884, 11.146258], [7.651882, 0.751398, 10.580595], [6.258952, 3.06004, 9.901929], [7.651882, 5.346274, 9.153982], [6.258952, 7.682938, 8.599136], [7.651882, 1.681003, 7.969415], [6.258952, 3.993714, 7.178448], [7.651882, 6.254669, 6.51159], [6.258952, 0.234237, 6.015395]]}}, {"cell": "Σ9(221) tilt boundary with one Ni", "site": "in place of one Pt, 0.0 Å from site 8, with like sites only 2.78 Å apart, 12 neighbours at 2.64–2.83 Å and the next at 3.90, +1.3 µB", "energy_from_the_grain_eV": -0.141, "dft_version": "0.2.0", "k_mesh": [4, 4, 2], "energy_eV": -1196834.7722371938, "stress_GPa": [[3.8501, -0.0, -0.0], [-0.0, 2.7318, 0.0841], [-0.0, 0.0841, -0.6614]], "total_site_moment_bohr_magnetons": 3.31, "start_made_by": "relaxation in the learned potential PET-OMat", "start_angstrom": {"symbols": ["Pt", "Pt", "Pt", "Pt", "Pt", "Pt", "Pt", "Pt", "Pt", "Pt", "Pt", "Pt", "Pt", "Pt", "Pt", "Pt", "Pt", "Pt", "Pt", "Pt", "Pt", "Pt", "Pt", "Pt", "Pt", "Pt", "Pt", "Pt", "Pt", "Pt", "Pt", "Pt", "Pt", "Pt", "Pt", "Pt", "Pt", "Pt", "Pt", "Pt", "Pt", "Pt", "Pt", "Pt", "Pt", "Pt", "Pt", "Pt", "Pt", "Pt", "Pt", "Pt", "Pt", "Pt", "Pt", "Pt", "Pt", "Pt", "Pt", "Pt", "Pt", "Pt", "Pt", "Pt", "Pt", "Pt", "Pt", "Pt", "Pt", "Pt", "Ni", "Pt", "Pt", "Pt", "Pt", "Pt", "Pt", "Pt", "Pt", "Pt", "Pt", "Pt", "Pt", "Pt", "Pt", "Pt", "Pt", "Pt", "Pt", "Pt", "Pt", "Pt", "Pt", "Pt", "Pt", "Pt"], "cell": [[8.357578, 0.0, 0.0], [0.0, 8.357578, 0.0], [0.0, -0.835758, 21.700238]], "positions": [[0.686452, 4.978787, 16.371298], [2.081107, 0.799624, 17.54426], [0.68619, 3.101243, 18.176544], [2.081107, 5.422925, 18.690486], [0.688776, -0.661382, 19.356406], [2.081107, 1.670924, 20.135231], [0.643497, 4.053651, 20.749506], [2.081107, 6.378664, 21.32918], [0.686179, 1.132185, 0.403228], [2.081107, 3.473837, 0.970985], [0.687843, 5.854386, 1.595669], [2.081107, 8.169299, 2.387483], [0.688515, 2.072719, 3.050285], [2.081107, 4.411752, 3.556262], [0.685062, 6.709404, 4.196489], [2.081107, 2.534137, 5.363858], [2.081107, 7.273213, 15.723963], [0.687062, 1.250444, 15.226487], [2.081107, 3.510269, 14.559203], [0.688211, 5.822496, 13.768361], [2.081107, -0.179584, 13.136349], [0.6878, 2.156371, 12.581791], [2.081107, 4.442139, 11.832134], [0.688038, 6.750025, 11.153], [2.081107, 0.753143, 10.586277], [0.687849, 3.06124, 9.906937], [2.081107, 5.346509, 9.157259], [0.687996, 7.68508, 8.603632], [2.081107, 1.683273, 7.970521], [0.687487, 3.99366, 7.176584], [2.081107, 6.257304, 6.514498], [0.687774, 0.236216, 6.015637], [3.475762, 4.978787, 16.371298], [4.870222, 0.815059, 17.546991], [3.476025, 3.101243, 18.176544], [4.878831, 5.431866, 18.701321], [3.473438, -0.661382, 19.356406], [4.878255, 1.676641, 20.141388], [3.518718, 4.053651, 20.749506], [4.88571, 6.355457, 21.313513], [3.476036, 1.132185, 0.403228], [4.888237, 3.479686, 0.949497], [3.474372, 5.854386, 1.595669], [4.870257, 8.156803, 2.375531], [3.473699, 2.072719, 3.050285], [4.867816, 4.41045, 3.540318], [3.477152, 6.709404, 4.196489], [4.870006, 2.533179, 5.358453], [4.869206, 7.273094, 15.731991], [3.475152, 1.250444, 15.226487], [4.869078, 3.510014, 14.563248], [3.474004, 5.822496, 13.768361], [4.866698, -0.183369, 13.138203], [3.474415, 2.156371, 12.581791], [4.867577, 4.442411, 11.834577], [3.474176, 6.750025, 11.153], [4.866756, 0.753371, 10.588], [3.474365, 3.06124, 9.906937], [4.867092, 5.345887, 9.157718], [3.474219, 7.68508, 8.603632], [4.867212, 1.68344, 7.969091], [3.474728, 3.99366, 7.176584], [4.867599, 6.257373, 6.515859], [3.474441, 0.236216, 6.015637], [6.259896, 4.959824, 16.386803], [7.64957, 0.815059, 17.546991], [6.259896, 3.129354, 18.259441], [7.640961, 5.431866, 18.701321], [6.259896, -0.649361, 19.3487], [7.641537, 1.676641, 20.141388], [6.259896, 4.051302, 20.769041], [7.634082, 6.355457, 21.313513], [6.259896, 1.108897, 0.395723], [7.631555, 3.479686, 0.949497], [6.259896, 5.833553, 1.556286], [7.649535, 8.156803, 2.375531], [6.259896, 2.077066, 3.033785], [7.651976, 4.41045, 3.540318], [6.259896, 6.708813, 4.193886], [7.649786, 2.533179, 5.358453], [7.650587, 7.273094, 15.731991], [6.259896, 1.244813, 15.222846], [7.650714, 3.510014, 14.563248], [6.259896, 5.820353, 13.775893], [7.653094, -0.183369, 13.138203], [6.259896, 2.155698, 12.582186], [7.652215, 4.442411, 11.834577], [6.259896, 6.749562, 11.15423], [7.653037, 0.753371, 10.588], [6.259896, 3.060817, 9.907343], [7.6527, 5.345887, 9.157718], [6.259896, 7.685255, 8.605818], [7.65258, 1.68344, 7.969091], [6.259896, 3.993029, 7.176145], [7.652193, 6.257373, 6.515859], [6.259896, 0.23327, 6.016538]]}, "relaxed_by_dft_angstrom": {"symbols": ["Pt", "Pt", "Pt", "Pt", "Pt", "Pt", "Pt", "Pt", "Pt", "Pt", "Pt", "Pt", "Pt", "Pt", "Pt", "Pt", "Pt", "Pt", "Pt", "Pt", "Pt", "Pt", "Pt", "Pt", "Pt", "Pt", "Pt", "Pt", "Pt", "Pt", "Pt", "Pt", "Pt", "Pt", "Pt", "Pt", "Pt", "Pt", "Pt", "Pt", "Pt", "Pt", "Pt", "Pt", "Pt", "Pt", "Pt", "Pt", "Pt", "Pt", "Pt", "Pt", "Pt", "Pt", "Pt", "Pt", "Pt", "Pt", "Pt", "Pt", "Pt", "Pt", "Pt", "Pt", "Pt", "Pt", "Pt", "Pt", "Pt", "Pt", "Ni", "Pt", "Pt", "Pt", "Pt", "Pt", "Pt", "Pt", "Pt", "Pt", "Pt", "Pt", "Pt", "Pt", "Pt", "Pt", "Pt", "Pt", "Pt", "Pt", "Pt", "Pt", "Pt", "Pt", "Pt", "Pt"], "cell": [[8.357578, 0.0, 0.0], [0.0, 8.357578, 0.0], [0.0, -0.835758, 21.700238]], "positions": [[0.685583, 4.967852, 16.373252], [2.081107, 0.800331, 17.538596], [0.68843, 3.098299, 18.183344], [2.081107, 5.415883, 18.698062], [0.69301, -0.659774, 19.356166], [2.081107, 1.669867, 20.136278], [0.6501, 4.05662, 20.748831], [2.081107, 6.390025, 21.335481], [0.689488, 1.149341, 0.415247], [2.081107, 3.495182, 0.976305], [0.68616, 5.861208, 1.5942], [2.081107, 8.157168, 2.389759], [0.692248, 2.050279, 3.057977], [2.081107, 4.407593, 3.552004], [0.683393, 6.698424, 4.205], [2.081107, 2.545599, 5.367272], [2.081107, 7.26335, 15.729516], [0.688044, 1.242554, 15.221842], [2.081107, 3.50466, 14.556503], [0.687432, 5.817739, 13.772456], [2.081107, -0.182218, 13.140404], [0.687309, 2.153207, 12.577631], [2.081107, 4.440881, 11.833502], [0.687733, 6.75169, 11.157505], [2.081107, 0.750963, 10.582917], [0.68778, 3.061572, 9.905138], [2.081107, 5.349986, 9.163818], [0.687911, 7.687679, 8.600354], [2.081107, 1.685359, 7.968157], [0.687408, 3.999173, 7.17814], [2.081107, 6.264099, 6.520043], [0.687519, 0.243351, 6.007922], [3.476632, 4.967852, 16.373252], [4.868156, 0.824846, 17.541705], [3.473784, 3.098299, 18.183344], [4.872638, 5.446351, 18.701913], [3.469204, -0.659774, 19.356166], [4.877216, 1.673219, 20.144498], [3.512114, 4.05662, 20.748831], [4.886464, 6.361511, 21.305157], [3.472726, 1.149341, 0.415247], [4.888649, 3.488699, 0.947315], [3.476054, 5.861208, 1.5942], [4.873494, 8.138862, 2.371887], [3.469966, 2.050279, 3.057977], [4.862914, 4.405409, 3.525593], [3.478821, 6.698424, 4.205], [4.873993, 2.541435, 5.355299], [4.86851, 7.267237, 15.738627], [3.47417, 1.242554, 15.221842], [4.870743, 3.504266, 14.564971], [3.474782, 5.817739, 13.772456], [4.8664, -0.185815, 13.142056], [3.474906, 2.153207, 12.577631], [4.867303, 4.440753, 11.835138], [3.474481, 6.75169, 11.157505], [4.867052, 0.752458, 10.58424], [3.474434, 3.061572, 9.905138], [4.866937, 5.349114, 9.16244], [3.474303, 7.687679, 8.600354], [4.867557, 1.68727, 7.964501], [3.474806, 3.999173, 7.17814], [4.86612, 6.264621, 6.524822], [3.474696, 0.243351, 6.007922], [6.259896, 4.966113, 16.391163], [7.651637, 0.824846, 17.541705], [6.259896, 3.135574, 18.267943], [7.647154, 5.446351, 18.701913], [6.259896, -0.640783, 19.345402], [7.642576, 1.673219, 20.144498], [6.259896, 4.053769, 20.739705], [7.633329, 6.361511, 21.305157], [6.259896, 1.111051, 0.398228], [7.631143, 3.488699, 0.947315], [6.259896, 5.824654, 1.532156], [7.646298, 8.138862, 2.371887], [6.259896, 2.062686, 3.025256], [7.656878, 4.405409, 3.525593], [6.259896, 6.687454, 4.210215], [7.645799, 2.541435, 5.355299], [7.651282, 7.267237, 15.738627], [6.259896, 1.237413, 15.218679], [7.649049, 3.504266, 14.564971], [6.259896, 5.815342, 13.776917], [7.653392, -0.185815, 13.142056], [6.259896, 2.152497, 12.579691], [7.652489, 4.440753, 11.835138], [6.259896, 6.75158, 11.15848], [7.65274, 0.752458, 10.58424], [6.259896, 3.062009, 9.905377], [7.652855, 5.349114, 9.16244], [6.259896, 7.688801, 8.603597], [7.652235, 1.68727, 7.964501], [6.259896, 4.000692, 7.17658], [7.653673, 6.264621, 6.524822], [6.259896, 0.238961, 6.009383]]}}, {"cell": "Σ9(221) tilt boundary with one Ni", "site": "in place of one Pt, 0.0 Å from site 5, with like sites only 2.76 Å apart, 12 neighbours at 2.70–2.87 Å and the next at 3.81, +1.2 µB", "energy_from_the_grain_eV": -0.013, "dft_version": "0.2.0", "k_mesh": [4, 4, 2], "energy_eV": -1196834.6428092136, "stress_GPa": [[3.9735, -0.0, -0.0], [-0.0, 2.7494, 0.1052], [-0.0, 0.1052, -0.6075]], "total_site_moment_bohr_magnetons": 3.62, "start_made_by": "relaxation in the learned potential PET-OMat", "start_angstrom": {"symbols": ["Pt", "Pt", "Pt", "Pt", "Pt", "Pt", "Pt", "Pt", "Pt", "Pt", "Pt", "Pt", "Pt", "Pt", "Pt", "Pt", "Pt", "Pt", "Pt", "Pt", "Pt", "Pt", "Pt", "Pt", "Pt", "Pt", "Pt", "Pt", "Pt", "Pt", "Pt", "Pt", "Pt", "Pt", "Pt", "Pt", "Pt", "Pt", "Pt", "Pt", "Ni", "Pt", "Pt", "Pt", "Pt", "Pt", "Pt", "Pt", "Pt", "Pt", "Pt", "Pt", "Pt", "Pt", "Pt", "Pt", "Pt", "Pt", "Pt", "Pt", "Pt", "Pt", "Pt", "Pt", "Pt", "Pt", "Pt", "Pt", "Pt", "Pt", "Pt", "Pt", "Pt", "Pt", "Pt", "Pt", "Pt", "Pt", "Pt", "Pt", "Pt", "Pt", "Pt", "Pt", "Pt", "Pt", "Pt", "Pt", "Pt", "Pt", "Pt", "Pt", "Pt", "Pt", "Pt", "Pt"], "cell": [[8.357578, 0.0, 0.0], [0.0, 8.357578, 0.0], [0.0, -0.835758, 21.700238]], "positions": [[0.688928, 4.967518, 16.37348], [2.084814, 0.797884, 17.549162], [0.689828, 3.089924, 18.186321], [2.080787, 5.427357, 18.694073], [0.687737, -0.667545, 19.34788], [2.103729, 1.628984, 20.161347], [0.692362, 4.032338, 20.769035], [2.096438, 6.418812, 21.344873], [0.731202, 1.120264, 0.402138], [2.102251, 3.419988, 0.977319], [0.690774, 5.866482, 1.59523], [2.102226, 8.200425, 2.353199], [0.68808, 2.081935, 3.057853], [2.080805, 4.418333, 3.55202], [0.688497, 6.719578, 4.185601], [2.08547, 2.532641, 5.361198], [2.080638, 7.26841, 15.72785], [0.688173, 1.245533, 15.224213], [2.081886, 3.506951, 14.559786], [0.688666, 5.819722, 13.767438], [2.080931, -0.182524, 13.136162], [0.688508, 2.155783, 12.579152], [2.081312, 4.442787, 11.831411], [0.688396, 6.751155, 11.150305], [2.080972, 0.754629, 10.584308], [0.688239, 3.064729, 9.904853], [2.081553, 5.350569, 9.154447], [0.68857, 7.688288, 8.598921], [2.081314, 1.687414, 7.968869], [0.689495, 4.001311, 7.175984], [2.082109, 6.262036, 6.505225], [0.6886, 0.240995, 6.011333], [3.474037, 4.969048, 16.375977], [4.863259, 0.797884, 17.549162], [3.474037, 3.09175, 18.197509], [4.867286, 5.427357, 18.694073], [3.474037, -0.6564, 19.378406], [4.844345, 1.628984, 20.161347], [3.474037, 4.064977, 20.764407], [4.851636, 6.418812, 21.344873], [3.474037, 1.120137, 0.40427], [4.845822, 3.419988, 0.977319], [3.474037, 5.850557, 1.598699], [4.845848, 8.200425, 2.353199], [3.474037, 2.098416, 3.014642], [4.867269, 4.418333, 3.55202], [3.474037, 6.734907, 4.175665], [4.862604, 2.532641, 5.361198], [4.867436, 7.26841, 15.72785], [3.474037, 1.243591, 15.225225], [4.866187, 3.506951, 14.559786], [3.474037, 5.820115, 13.768937], [4.867143, -0.182524, 13.136162], [3.474037, 2.155607, 12.579603], [4.866762, 4.442787, 11.831411], [3.474037, 6.751591, 11.151565], [4.867101, 0.754629, 10.584308], [3.474037, 3.06459, 9.904679], [4.866521, 5.350569, 9.154447], [3.474037, 7.687468, 8.600151], [4.866759, 1.687414, 7.968869], [3.474037, 3.999659, 7.174476], [4.865964, 6.262036, 6.505225], [3.474037, 0.238981, 6.013623], [6.259145, 4.967518, 16.37348], [7.652826, 0.795711, 17.540509], [6.258245, 3.089924, 18.186321], [7.652826, 5.417797, 18.689917], [6.260337, -0.667545, 19.34788], [7.652826, 1.637245, 20.145114], [6.255711, 4.032338, 20.769035], [7.652826, 6.39481, 21.331508], [6.216871, 1.120264, 0.402138], [7.652826, 3.437194, 0.986934], [6.257299, 5.866482, 1.59523], [7.652826, 8.187447, 2.371711], [6.259993, 2.081935, 3.057853], [7.652826, 4.421108, 3.554814], [6.259576, 6.719578, 4.185601], [7.652826, 2.540185, 5.367704], [7.652826, 7.266507, 15.722055], [6.2599, 1.245533, 15.224213], [7.652826, 3.507359, 14.558324], [6.259408, 5.819722, 13.767438], [7.652826, -0.182422, 13.133688], [6.259565, 2.155783, 12.579152], [7.652826, 4.443122, 11.830329], [6.259677, 6.751155, 11.150305], [7.652826, 0.755087, 10.583914], [6.259835, 3.064729, 9.904853], [7.652826, 5.351374, 9.153819], [6.259504, 7.688288, 8.598921], [7.652826, 1.687985, 7.969274], [6.258579, 4.001311, 7.175984], [7.652826, 6.264522, 6.508301], [6.259473, 0.240995, 6.011333]]}, "relaxed_by_dft_angstrom": {"symbols": ["Pt", "Pt", "Pt", "Pt", "Pt", "Pt", "Pt", "Pt", "Pt", "Pt", "Pt", "Pt", "Pt", "Pt", "Pt", "Pt", "Pt", "Pt", "Pt", "Pt", "Pt", "Pt", "Pt", "Pt", "Pt", "Pt", "Pt", "Pt", "Pt", "Pt", "Pt", "Pt", "Pt", "Pt", "Pt", "Pt", "Pt", "Pt", "Pt", "Pt", "Ni", "Pt", "Pt", "Pt", "Pt", "Pt", "Pt", "Pt", "Pt", "Pt", "Pt", "Pt", "Pt", "Pt", "Pt", "Pt", "Pt", "Pt", "Pt", "Pt", "Pt", "Pt", "Pt", "Pt", "Pt", "Pt", "Pt", "Pt", "Pt", "Pt", "Pt", "Pt", "Pt", "Pt", "Pt", "Pt", "Pt", "Pt", "Pt", "Pt", "Pt", "Pt", "Pt", "Pt", "Pt", "Pt", "Pt", "Pt", "Pt", "Pt", "Pt", "Pt", "Pt", "Pt", "Pt", "Pt"], "cell": [[8.357578, 0.0, 0.0], [0.0, 8.357578, 0.0], [0.0, -0.835758, 21.700238]], "positions": [[0.690426, 4.975244, 16.379408], [2.084715, 0.800835, 17.545612], [0.68569, 3.086932, 18.178584], [2.080014, 5.426145, 18.704691], [0.68654, -0.671661, 19.344837], [2.106444, 1.624369, 20.160686], [0.686334, 4.010539, 20.769001], [2.091455, 6.407552, 21.343304], [0.745413, 1.116276, 0.400031], [2.099293, 3.429587, 0.977569], [0.688986, 5.874708, 1.59461], [2.10547, 8.203326, 2.356588], [0.688267, 2.084291, 3.049932], [2.076089, 4.421164, 3.554881], [0.685216, 6.711832, 4.192718], [2.084277, 2.52948, 5.360004], [2.081566, 7.268229, 15.72856], [0.688322, 1.246345, 15.221024], [2.082063, 3.508001, 14.56263], [0.68932, 5.819383, 13.769745], [2.081361, -0.181888, 13.137317], [0.68856, 2.156266, 12.577833], [2.081032, 4.442172, 11.832826], [0.688459, 6.752798, 11.153433], [2.081206, 0.755177, 10.58134], [0.688359, 3.067163, 9.904251], [2.081286, 5.353315, 9.156317], [0.689039, 7.690698, 8.598016], [2.082116, 1.690487, 7.968238], [0.688404, 4.00327, 7.175014], [2.081756, 6.263296, 6.507104], [0.688824, 0.242941, 6.007491], [3.474037, 4.97344, 16.383024], [4.863358, 0.800835, 17.545612], [3.474037, 3.091309, 18.201399], [4.868059, 5.426145, 18.704691], [3.474037, -0.653294, 19.38215], [4.841629, 1.624369, 20.160686], [3.474037, 4.060959, 20.769068], [4.856619, 6.407552, 21.343304], [3.474037, 1.116072, 0.400734], [4.84878, 3.429587, 0.977569], [3.474037, 5.855527, 1.602335], [4.842604, 8.203326, 2.356588], [3.474037, 2.121104, 3.004748], [4.871985, 4.421164, 3.554881], [3.474037, 6.727766, 4.180738], [4.863796, 2.52948, 5.360004], [4.866507, 7.268229, 15.72856], [3.474037, 1.244262, 15.223853], [4.866011, 3.508001, 14.56263], [3.474037, 5.818264, 13.770977], [4.866713, -0.181888, 13.137317], [3.474037, 2.155272, 12.579085], [4.867042, 4.442172, 11.832826], [3.474037, 6.752236, 11.154219], [4.866867, 0.755177, 10.58134], [3.474037, 3.067532, 9.904128], [4.866788, 5.353315, 9.156317], [3.474037, 7.688757, 8.597427], [4.865957, 1.690487, 7.968238], [3.474037, 4.003532, 7.17315], [4.866318, 6.263296, 6.507104], [3.474037, 0.2413, 6.009237], [6.257647, 4.975244, 16.379408], [7.652826, 0.794422, 17.532967], [6.262384, 3.086932, 18.178584], [7.652826, 5.410355, 18.699835], [6.261534, -0.671661, 19.344837], [7.652826, 1.614408, 20.138296], [6.26174, 4.010539, 20.769001], [7.652826, 6.391423, 21.32927], [6.202661, 1.116276, 0.400031], [7.652826, 3.430672, 0.984227], [6.259088, 5.874708, 1.59461], [7.652826, 8.191071, 2.370342], [6.259807, 2.084291, 3.049932], [7.652826, 4.423468, 3.548836], [6.262857, 6.711832, 4.192718], [7.652826, 2.541197, 5.360876], [7.652826, 7.265866, 15.720117], [6.259752, 1.246345, 15.221024], [7.652826, 3.509395, 14.561071], [6.258753, 5.819383, 13.769745], [7.652826, -0.181025, 13.133661], [6.259514, 2.156266, 12.577833], [7.652826, 4.443332, 11.83213], [6.259615, 6.752798, 11.153433], [7.652826, 0.756433, 10.581], [6.259715, 3.067163, 9.904251], [7.652826, 5.35366, 9.157503], [6.259034, 7.690698, 8.598016], [7.652826, 1.690366, 7.967204], [6.259669, 4.00327, 7.175014], [7.652826, 6.269813, 6.516922], [6.25925, 0.242941, 6.007491]]}}, {"cell": "Σ9(221) tilt boundary with one Ni", "site": "in place of one Pt, 0.0 Å from site 10, with like sites only 2.77 Å apart, 12 neighbours at 2.68–2.77 Å and the next at 3.87, +1.1 µB", "energy_from_the_grain_eV": 0.129, "dft_version": "0.2.0", "k_mesh": [4, 4, 2], "energy_eV": -1196834.4998839872, "stress_GPa": [[3.9942, -0.0, -0.0], [-0.0, 2.8607, 0.0808], [-0.0, 0.0808, -0.562]], "total_site_moment_bohr_magnetons": 4.49, "start_made_by": "relaxation in the learned potential PET-OMat", "start_angstrom": {"symbols": ["Pt", "Pt", "Pt", "Pt", "Pt", "Pt", "Pt", "Pt", "Pt", "Pt", "Pt", "Pt", "Pt", "Pt", "Pt", "Pt", "Pt", "Pt", "Pt", "Pt", "Pt", "Pt", "Pt", "Pt", "Pt", "Pt", "Pt", "Pt", "Pt", "Pt", "Pt", "Pt", "Pt", "Pt", "Pt", "Pt", "Pt", "Pt", "Pt", "Pt", "Pt", "Pt", "Pt", "Pt", "Pt", "Pt", "Pt", "Pt", "Pt", "Pt", "Pt", "Pt", "Pt", "Pt", "Pt", "Pt", "Pt", "Pt", "Pt", "Pt", "Pt", "Pt", "Pt", "Pt", "Pt", "Pt", "Pt", "Pt", "Pt", "Pt", "Pt", "Pt", "Pt", "Pt", "Pt", "Pt", "Pt", "Pt", "Pt", "Pt", "Pt", "Pt", "Pt", "Ni", "Pt", "Pt", "Pt", "Pt", "Pt", "Pt", "Pt", "Pt", "Pt", "Pt", "Pt", "Pt"], "cell": [[8.357578, 0.0, 0.0], [0.0, 8.357578, 0.0], [0.0, -0.835758, 21.700238]], "positions": [[0.687735, 4.968691, 16.356683], [2.081107, 0.786669, 17.524941], [0.687443, 3.08535, 18.163646], [2.081107, 5.418095, 18.667664], [0.686821, -0.671857, 19.331903], [2.081107, 1.646579, 20.127655], [0.687652, 4.049795, 20.745208], [2.081107, 6.388144, 21.321952], [0.687179, 1.118322, 0.404301], [2.081107, 3.456214, 0.980612], [0.68782, 5.859538, 1.598937], [2.081107, 8.178073, 2.39521], [0.68758, 2.088324, 3.061391], [2.081107, 4.421029, 3.562935], [0.68699, 6.718748, 4.202235], [2.081107, 2.539419, 5.37376], [2.081107, 7.259451, 15.698573], [0.686885, 1.242093, 15.205666], [2.081107, 3.525323, 14.540253], [0.641744, 5.830771, 13.763874], [2.081107, -0.187111, 13.129094], [0.685191, 2.164807, 12.578606], [2.081107, 4.457618, 11.846636], [0.688121, 6.750239, 11.158002], [2.081107, 0.75637, 10.589669], [0.686908, 3.063272, 9.919766], [2.081107, 5.346465, 9.166316], [0.687295, 7.684169, 8.610124], [2.081107, 1.685566, 7.977859], [0.68681, 3.996893, 7.193478], [2.081107, 6.258088, 6.520473], [0.689231, 0.239887, 6.026574], [3.474479, 4.968691, 16.356683], [4.86818, 0.7843, 17.524866], [3.474771, 3.08535, 18.163646], [4.870673, 5.419045, 18.658005], [3.475394, -0.671857, 19.331903], [4.8688, 1.649749, 20.122557], [3.474562, 4.049795, 20.745208], [4.867438, 6.386029, 21.320674], [3.475035, 1.118322, 0.404301], [4.867833, 3.457007, 0.978023], [3.474394, 5.859538, 1.598937], [4.86755, 8.176907, 2.395653], [3.474634, 2.088324, 3.061391], [4.867164, 4.419301, 3.563306], [3.475224, 6.718748, 4.202235], [4.868116, 2.53952, 5.377742], [4.881501, 7.259049, 15.686612], [3.475329, 1.242093, 15.205666], [4.879163, 3.543734, 14.533215], [3.52047, 5.830771, 13.763874], [4.884361, -0.205997, 13.142435], [3.477023, 2.164807, 12.578606], [4.888751, 4.463548, 11.869302], [3.474093, 6.750239, 11.158002], [4.868485, 0.743568, 10.599395], [3.475306, 3.063272, 9.919766], [4.870175, 5.347124, 9.183682], [3.474919, 7.684169, 8.610124], [4.869291, 1.684126, 7.985417], [3.475404, 3.996893, 7.193478], [4.867853, 6.260196, 6.528151], [3.472983, 0.239887, 6.026574], [6.259896, 4.997722, 16.317789], [7.651613, 0.7843, 17.524866], [6.259896, 3.096321, 18.136484], [7.649119, 5.419045, 18.658005], [6.259896, -0.671347, 19.334241], [7.650992, 1.649749, 20.122557], [6.259896, 4.047155, 20.735919], [7.652354, 6.386029, 21.320674], [6.259896, 1.117844, 0.403374], [7.651959, 3.457007, 0.978023], [6.259896, 5.857793, 1.596878], [7.652242, 8.176907, 2.395653], [6.259896, 2.08731, 3.061391], [7.652628, 4.419301, 3.563306], [6.259896, 6.717427, 4.20369], [7.651676, 2.53952, 5.377742], [7.638291, 7.259049, 15.686612], [6.259896, 1.278802, 15.221637], [7.640629, 3.543734, 14.533215], [6.259896, 5.82817, 13.764135], [7.635431, -0.205997, 13.142435], [6.259896, 2.143592, 12.589142], [7.631041, 4.463548, 11.869302], [6.259896, 6.737734, 11.203568], [7.651308, 0.743568, 10.599395], [6.259896, 3.062132, 9.936899], [7.649617, 5.347124, 9.183682], [6.259896, 7.681031, 8.619539], [7.650502, 1.684126, 7.985417], [6.259896, 3.996669, 7.200856], [7.651939, 6.260196, 6.528151], [6.259896, 0.238593, 6.029711]]}, "relaxed_by_dft_angstrom": {"symbols": ["Pt", "Pt", "Pt", "Pt", "Pt", "Pt", "Pt", "Pt", "Pt", "Pt", "Pt", "Pt", "Pt", "Pt", "Pt", "Pt", "Pt", "Pt", "Pt", "Pt", "Pt", "Pt", "Pt", "Pt", "Pt", "Pt", "Pt", "Pt", "Pt", "Pt", "Pt", "Pt", "Pt", "Pt", "Pt", "Pt", "Pt", "Pt", "Pt", "Pt", "Pt", "Pt", "Pt", "Pt", "Pt", "Pt", "Pt", "Pt", "Pt", "Pt", "Pt", "Pt", "Pt", "Pt", "Pt", "Pt", "Pt", "Pt", "Pt", "Pt", "Pt", "Pt", "Pt", "Pt", "Pt", "Pt", "Pt", "Pt", "Pt", "Pt", "Pt", "Pt", "Pt", "Pt", "Pt", "Pt", "Pt", "Pt", "Pt", "Pt", "Pt", "Pt", "Pt", "Ni", "Pt", "Pt", "Pt", "Pt", "Pt", "Pt", "Pt", "Pt", "Pt", "Pt", "Pt", "Pt"], "cell": [[8.357578, 0.0, 0.0], [0.0, 8.357578, 0.0], [0.0, -0.835758, 21.700238]], "positions": [[0.68804, 4.963891, 16.361382], [2.081107, 0.797716, 17.514872], [0.685491, 3.085004, 18.167802], [2.081107, 5.419189, 18.670291], [0.688588, -0.666035, 19.328107], [2.081107, 1.645379, 20.127176], [0.686881, 4.049009, 20.745625], [2.081107, 6.388106, 21.320693], [0.688161, 1.116529, 0.405657], [2.081107, 3.455332, 0.979361], [0.687203, 5.858082, 1.597223], [2.081107, 8.170107, 2.395987], [0.68831, 2.079178, 3.061672], [2.081107, 4.415253, 3.555761], [0.686279, 6.704301, 4.205265], [2.081107, 2.545713, 5.374307], [2.081107, 7.25172, 15.703408], [0.686079, 1.233138, 15.194256], [2.081107, 3.521139, 14.536886], [0.634641, 5.826933, 13.769803], [2.081107, -0.19111, 13.127593], [0.686184, 2.165506, 12.570446], [2.081107, 4.467915, 11.844447], [0.688497, 6.757008, 11.159747], [2.081107, 0.757509, 10.5809], [0.689977, 3.065112, 9.914559], [2.081107, 5.356123, 9.168833], [0.687239, 7.689391, 8.60042], [2.081107, 1.685719, 7.96841], [0.685929, 4.002167, 7.198658], [2.081107, 6.257578, 6.520294], [0.690104, 0.241954, 6.013983], [3.474174, 4.963891, 16.361382], [4.870356, 0.798959, 17.521031], [3.476723, 3.085004, 18.167802], [4.867486, 5.427603, 18.664169], [3.473626, -0.666035, 19.328107], [4.868993, 1.648932, 20.125924], [3.475333, 4.049009, 20.745625], [4.867252, 6.388362, 21.320054], [3.474053, 1.116529, 0.405657], [4.867329, 3.45505, 0.978979], [3.475011, 5.858082, 1.597223], [4.867394, 8.169846, 2.396754], [3.473904, 2.079178, 3.061672], [4.867433, 4.411798, 3.558346], [3.475935, 6.704301, 4.205265], [4.868154, 2.543716, 5.380365], [4.871993, 7.258223, 15.697458], [3.476135, 1.233138, 15.194256], [4.881081, 3.542131, 14.534247], [3.527573, 5.826933, 13.769803], [4.885897, -0.214465, 13.144402], [3.47603, 2.165506, 12.570446], [4.888158, 4.462123, 11.872592], [3.473718, 6.757008, 11.159747], [4.867367, 0.741721, 10.593735], [3.472237, 3.065112, 9.914559], [4.870814, 5.354861, 9.194289], [3.474975, 7.689391, 8.60042], [4.870536, 1.687456, 7.981895], [3.476285, 4.002167, 7.198658], [4.867667, 6.265783, 6.534113], [3.47211, 0.241954, 6.013983], [6.259896, 5.005726, 16.331837], [7.649437, 0.798959, 17.521031], [6.259896, 3.102792, 18.146522], [7.652307, 5.427603, 18.664169], [6.259896, -0.664135, 19.332647], [7.650799, 1.648932, 20.125924], [6.259896, 4.048688, 20.74044], [7.65254, 6.388362, 21.320054], [6.259896, 1.116967, 0.407095], [7.652463, 3.45505, 0.978979], [6.259896, 5.857463, 1.596341], [7.652398, 8.169846, 2.396754], [6.259896, 2.077855, 3.063265], [7.652359, 4.411798, 3.558346], [6.259896, 6.701671, 4.207352], [7.651638, 2.543716, 5.380365], [7.647799, 7.258223, 15.697458], [6.259896, 1.270546, 15.208359], [7.638711, 3.542131, 14.534247], [6.259896, 5.822572, 13.778864], [7.633895, -0.214465, 13.144402], [6.259896, 2.136863, 12.585988], [7.631634, 4.462123, 11.872592], [6.259896, 6.739411, 11.210018], [7.652425, 0.741721, 10.593735], [6.259896, 3.063364, 9.941542], [7.648979, 5.354861, 9.194289], [6.259896, 7.689522, 8.608982], [7.649256, 1.687456, 7.981895], [6.259896, 4.003721, 7.208555], [7.652125, 6.265783, 6.534113], [6.259896, 0.242487, 6.014767]]}}, {"cell": "Σ9(221) tilt boundary with one Ni", "site": "interstitial, with like sites only 2.77 Å apart, 8 neighbours at 2.35–2.60 Å and the next at 3.46, +0.9 µB", "energy_from_the_grain_eV": 0.62, "dft_version": "0.2.0", "k_mesh": [4, 4, 2], "energy_eV": -1209370.7323285295, "stress_GPa": [[1.8773, -0.0, -0.0], [-0.0, 0.6566, 0.1224], [-0.0, 0.1224, -3.3611]], "total_site_moment_bohr_magnetons": 3.32, "start_made_by": "relaxation in the learned potential PET-OMat", "start_angstrom": {"symbols": ["Pt", "Pt", "Pt", "Pt", "Pt", "Pt", "Pt", "Pt", "Pt", "Pt", "Pt", "Pt", "Pt", "Pt", "Pt", "Pt", "Pt", "Pt", "Pt", "Pt", "Pt", "Pt", "Pt", "Pt", "Pt", "Pt", "Pt", "Pt", "Pt", "Pt", "Pt", "Pt", "Pt", "Pt", "Pt", "Pt", "Pt", "Pt", "Pt", "Pt", "Pt", "Pt", "Pt", "Pt", "Pt", "Pt", "Pt", "Pt", "Pt", "Pt", "Pt", "Pt", "Pt", "Pt", "Pt", "Pt", "Pt", "Pt", "Pt", "Pt", "Pt", "Pt", "Pt", "Pt", "Pt", "Pt", "Pt", "Pt", "Pt", "Pt", "Pt", "Pt", "Pt", "Pt", "Pt", "Pt", "Pt", "Pt", "Pt", "Pt", "Pt", "Pt", "Pt", "Pt", "Pt", "Pt", "Pt", "Pt", "Pt", "Pt", "Pt", "Pt", "Pt", "Pt", "Pt", "Pt", "Ni"], "cell": [[8.357578, 0.0, 0.0], [0.0, 8.357578, 0.0], [0.0, -0.835758, 21.700238]], "positions": [[0.691623, 4.966849, 16.350857], [2.080637, 0.802343, 17.527622], [0.68731, 3.096813, 18.156707], [2.080637, 5.432333, 18.654999], [0.690044, -0.661904, 19.322993], [2.080637, 1.663515, 20.116487], [0.690738, 4.06142, 20.724421], [2.080637, 6.403053, 21.302645], [0.697531, 1.129515, 0.380738], [2.080637, 3.472832, 0.969967], [0.700039, 5.886922, 1.560484], [2.080637, 8.176287, 2.392705], [0.705041, 2.066218, 3.046267], [2.080637, 4.439253, 3.560139], [0.656672, 6.731695, 4.194141], [2.080637, 2.557019, 5.368511], [2.080637, 7.269896, 15.719942], [0.690166, 1.245108, 15.217203], [2.080637, 3.504734, 14.546403], [0.690708, 5.820032, 13.76954], [2.080637, -0.18341, 13.13507], [0.68923, 2.148574, 12.584758], [2.080637, 4.438917, 11.830618], [0.694257, 6.745688, 11.168929], [2.080637, 0.752529, 10.589162], [0.686741, 3.049996, 9.921947], [2.080637, 5.349431, 9.160333], [0.699517, 7.682734, 8.608283], [2.080637, 1.690404, 7.973546], [0.683668, 3.994937, 7.209854], [2.080637, 6.252848, 6.498718], [0.69889, 0.262665, 6.004189], [3.469651, 4.966849, 16.350857], [4.859969, 0.798041, 17.524977], [3.473964, 3.096813, 18.156707], [4.865044, 5.428773, 18.652824], [3.471229, -0.661904, 19.322993], [4.864754, 1.649974, 20.099373], [3.470535, 4.06142, 20.724421], [4.86807, 6.395079, 21.296293], [3.463743, 1.129515, 0.380738], [4.865897, 3.449385, 0.915803], [3.461234, 5.886922, 1.560484], [4.851942, 8.208832, 2.334038], [3.456233, 2.066218, 3.046267], [4.773453, 4.410523, 3.411145], [3.504602, 6.731695, 4.194141], [4.858398, 2.544264, 5.369838], [4.865059, 7.260797, 15.732572], [3.471107, 1.245108, 15.217203], [4.865584, 3.498002, 14.564788], [3.470566, 5.820032, 13.76954], [4.863202, -0.191703, 13.159574], [3.472044, 2.148574, 12.584758], [4.862547, 4.426502, 11.869686], [3.467017, 6.745688, 11.168929], [4.859659, 0.72203, 10.620075], [3.474533, 3.049996, 9.921947], [4.849135, 5.347954, 9.234452], [3.461757, 7.682734, 8.608283], [4.843199, 1.629885, 8.009772], [3.477606, 3.994937, 7.209854], [4.832324, 6.300574, 6.58379], [3.462384, 0.262665, 6.004189], [6.259426, 4.963394, 16.359526], [7.658883, 0.798041, 17.524977], [6.259426, 3.086278, 18.150943], [7.653808, 5.428773, 18.652824], [6.259426, -0.667801, 19.31247], [7.654097, 1.649974, 20.099373], [6.259426, 4.060574, 20.713338], [7.650782, 6.395079, 21.296293], [6.259426, 1.123848, 0.361656], [7.652955, 3.449385, 0.915803], [6.259426, 5.875801, 1.573797], [7.66691, 8.208832, 2.334038], [6.259426, 2.110844, 3.026912], [7.745399, 4.410523, 3.411145], [6.259426, 6.915142, 4.125358], [7.660454, 2.544264, 5.369838], [7.653793, 7.260797, 15.732572], [6.259426, 1.237582, 15.238262], [7.653267, 3.498002, 14.564788], [6.259426, 5.813046, 13.78724], [7.65565, -0.191703, 13.159574], [6.259426, 2.128941, 12.618245], [7.656305, 4.426502, 11.869686], [6.259426, 6.734682, 11.203133], [7.659193, 0.72203, 10.620075], [6.259426, 3.005731, 10.001124], [7.669716, 5.347954, 9.234452], [6.259426, 7.655089, 8.653594], [7.675652, 1.629885, 8.009772], [6.259426, 3.879822, 7.477742], [7.686527, 6.300574, 6.58379], [6.259426, 0.260893, 6.07695], [6.259426, 4.720391, 5.286376]]}, "relaxed_by_dft_angstrom": {"symbols": ["Pt", "Pt", "Pt", "Pt", "Pt", "Pt", "Pt", "Pt", "Pt", "Pt", "Pt", "Pt", "Pt", "Pt", "Pt", "Pt", "Pt", "Pt", "Pt", "Pt", "Pt", "Pt", "Pt", "Pt", "Pt", "Pt", "Pt", "Pt", "Pt", "Pt", "Pt", "Pt", "Pt", "Pt", "Pt", "Pt", "Pt", "Pt", "Pt", "Pt", "Pt", "Pt", "Pt", "Pt", "Pt", "Pt", "Pt", "Pt", "Pt", "Pt", "Pt", "Pt", "Pt", "Pt", "Pt", "Pt", "Pt", "Pt", "Pt", "Pt", "Pt", "Pt", "Pt", "Pt", "Pt", "Pt", "Pt", "Pt", "Pt", "Pt", "Pt", "Pt", "Pt", "Pt", "Pt", "Pt", "Pt", "Pt", "Pt", "Pt", "Pt", "Pt", "Pt", "Pt", "Pt", "Pt", "Pt", "Pt", "Pt", "Pt", "Pt", "Pt", "Pt", "Pt", "Pt", "Pt", "Ni"], "cell": [[8.357578, 0.0, 0.0], [0.0, 8.357578, 0.0], [0.0, -0.835758, 21.700238]], "positions": [[0.689498, 4.966414, 16.354849], [2.080637, 0.80351, 17.523674], [0.688429, 3.091835, 18.153912], [2.080637, 5.426569, 18.658464], [0.688427, -0.664899, 19.319046], [2.080637, 1.654687, 20.114663], [0.689614, 4.052771, 20.723216], [2.080637, 6.396754, 21.295523], [0.696067, 1.118274, 0.380765], [2.080637, 3.458756, 0.963164], [0.697856, 5.879539, 1.556306], [2.080637, 8.156966, 2.385654], [0.705913, 2.038885, 3.052961], [2.080637, 4.423749, 3.535472], [0.660241, 6.715972, 4.199499], [2.080637, 2.569374, 5.368564], [2.080637, 7.264447, 15.725903], [0.688899, 1.239988, 15.211889], [2.080637, 3.500127, 14.552102], [0.691589, 5.818874, 13.775944], [2.080637, -0.182727, 13.137322], [0.689492, 2.149572, 12.581494], [2.080637, 4.443702, 11.836539], [0.695111, 6.75376, 11.175379], [2.080637, 0.76043, 10.584902], [0.688521, 3.063356, 9.923662], [2.080637, 5.365619, 9.165932], [0.700436, 7.699021, 8.607226], [2.080637, 1.7018, 7.969423], [0.688274, 4.010642, 7.206248], [2.080637, 6.267604, 6.502657], [0.699932, 0.269205, 5.996793], [3.471776, 4.966414, 16.354849], [4.860485, 0.800305, 17.522401], [3.472844, 3.091835, 18.153912], [4.865916, 5.424004, 18.657469], [3.472847, -0.664899, 19.319046], [4.866118, 1.645285, 20.100005], [3.47166, 4.052771, 20.723216], [4.868064, 6.389632, 21.296098], [3.465207, 1.118274, 0.380765], [4.862947, 3.440217, 0.917261], [3.463418, 5.879539, 1.556306], [4.853738, 8.193284, 2.343861], [3.45536, 2.038885, 3.052961], [4.772505, 4.395511, 3.402995], [3.501033, 6.715972, 4.199499], [4.861704, 2.548598, 5.374012], [4.866338, 7.258539, 15.73549], [3.472374, 1.239988, 15.211889], [4.865068, 3.495579, 14.562368], [3.469684, 5.818874, 13.775944], [4.864037, -0.189865, 13.160852], [3.471782, 2.149572, 12.581494], [4.861902, 4.433592, 11.86985], [3.466163, 6.75376, 11.175379], [4.860215, 0.730047, 10.615885], [3.472752, 3.063356, 9.923662], [4.846608, 5.362928, 9.237518], [3.460838, 7.699021, 8.607226], [4.843475, 1.647461, 8.012574], [3.473, 4.010642, 7.206248], [4.831142, 6.313244, 6.58821], [3.461342, 0.269205, 5.996793], [6.259426, 4.961281, 16.360298], [7.658367, 0.800305, 17.522401], [6.259426, 3.084664, 18.15096], [7.652936, 5.424004, 18.657469], [6.259426, -0.670818, 19.312116], [7.652734, 1.645285, 20.100005], [6.259426, 4.054298, 20.718853], [7.650788, 6.389632, 21.296098], [6.259426, 1.114071, 0.366653], [7.655905, 3.440217, 0.917261], [6.259426, 5.875139, 1.577059], [7.665114, 8.193284, 2.343861], [6.259426, 2.098351, 3.028917], [7.746347, 4.395511, 3.402995], [6.259426, 6.901095, 4.156254], [7.657148, 2.548598, 5.374012], [7.652514, 7.258539, 15.73549], [6.259426, 1.236695, 15.22829], [7.653784, 3.495579, 14.562368], [6.259426, 5.812853, 13.790179], [7.654814, -0.189865, 13.160852], [6.259426, 2.134793, 12.60411], [7.65695, 4.433592, 11.86985], [6.259426, 6.742012, 11.207253], [7.658637, 0.730047, 10.615885], [6.259426, 3.022931, 9.994314], [7.672244, 5.362928, 9.237518], [6.259426, 7.667565, 8.651971], [7.675377, 1.647461, 8.012574], [6.259426, 3.895263, 7.46658], [7.68771, 6.313244, 6.58821], [6.259426, 0.275789, 6.079421], [6.259426, 4.738103, 5.268891]]}}, {"cell": "clean Σ5(100) twist boundary", "k_mesh": [4, 4, 2], "energy_eV": -1253672.4821451278, "stress_GPa": [[2.4129, -0.0, 0.0], [-0.0, 2.4129, -0.0], [0.0, -0.0, -0.9947]], "total_site_moment_bohr_magnetons": 0.0, "start_made_by": "relaxation in the learned potential PET-OMat", "start_angstrom": {"symbols": ["Pt", "Pt", "Pt", "Pt", "Pt", "Pt", "Pt", "Pt", "Pt", "Pt", "Pt", "Pt", "Pt", "Pt", "Pt", "Pt", "Pt", "Pt", "Pt", "Pt", "Pt", "Pt", "Pt", "Pt", "Pt", "Pt", "Pt", "Pt", "Pt", "Pt", "Pt", "Pt", "Pt", "Pt", "Pt", "Pt", "Pt", "Pt", "Pt", "Pt", "Pt", "Pt", "Pt", "Pt", "Pt", "Pt", "Pt", "Pt", "Pt", "Pt", "Pt", "Pt", "Pt", "Pt", "Pt", "Pt", "Pt", "Pt", "Pt", "Pt", "Pt", "Pt", "Pt", "Pt", "Pt", "Pt", "Pt", "Pt", "Pt", "Pt", "Pt", "Pt", "Pt", "Pt", "Pt", "Pt", "Pt", "Pt", "Pt", "Pt", "Pt", "Pt", "Pt", "Pt", "Pt", "Pt", "Pt", "Pt", "Pt", "Pt", "Pt", "Pt", "Pt", "Pt", "Pt", "Pt", "Pt", "Pt", "Pt", "Pt"], "cell": [[8.357578, -2.785859, 0.0], [2.785859, 8.357578, 0.0], [0.0, 0.0, 20.254744]], "positions": [[8.416863, 2.806473, 16.38125], [2.733292, 2.79215, 16.38125], [2.79638, 5.529245, 16.38125], [5.575078, 2.799312, 16.063227], [8.353775, 0.069378, 16.38125], [9.761777, 4.234107, 18.28281], [4.224013, 4.184331, 18.28281], [6.926142, 1.414292, 18.28281], [1.388378, 1.364517, 18.28281], [1.396289, 4.192241, 18.35527], [8.360937, -2.772407, 0.010568], [8.36079, -0.001973, 0.010568], [8.345511, 2.799459, 0.010568], [2.804644, 2.799164, 0.010568], [2.789365, 5.600597, 0.010568], [1.388378, 1.364517, 1.993071], [9.753866, 1.406382, 1.92061], [9.761777, 4.234107, 1.993071], [4.224013, 4.184331, 1.993071], [6.926142, 1.414292, 1.993071], [2.733292, 2.79215, 3.894631], [2.79638, 5.529245, 3.894631], [8.360937, -2.772407, 4.212654], [8.353775, 0.069378, 3.894631], [8.416863, 2.806473, 3.894631], [3.107089, 6.461373, 14.022003], [8.043066, -0.862749, 14.022003], [7.484735, 3.117183, 14.022003], [9.753866, 1.406382, 14.340026], [3.66542, 2.481441, 14.022003], [7.842003, 1.109005, 12.120443], [1.693665, 2.280378, 12.120443], [9.45649, 3.318245, 12.120443], [3.308152, 4.489618, 12.120443], [8.360937, -2.772407, 12.047982], [9.753866, 1.406382, 10.13794], [3.612547, 2.529863, 10.13794], [3.058666, 6.4085, 10.13794], [8.091489, -0.809877, 10.13794], [7.537608, 3.06876, 10.13794], [3.308152, 4.489618, 8.155438], [5.575078, 2.799312, 8.227898], [7.842003, 1.109005, 8.155438], [1.693665, 2.280378, 8.155438], [9.45649, 3.318245, 8.155438], [8.043066, -0.862749, 6.253878], [7.484735, 3.117183, 6.253878], [9.753866, 1.406382, 5.935855], [3.66542, 2.481441, 6.253878], [3.107089, 6.461373, 6.253878], [2.845144, 0.020614, 16.38125], [8.305011, 5.578009, 16.38125], [5.582239, -0.042474, 16.38125], [8.360937, -2.772407, 16.063227], [5.567916, 5.641097, 16.38125], [4.190058, 1.448247, 18.28281], [7.009873, -1.387388, 18.28281], [4.140283, 6.986011, 18.28281], [6.960097, 4.150376, 18.28281], [4.182148, -1.379477, 18.35527], [5.575078, 2.799312, 0.010568], [5.57493, 5.569745, 0.010568], [2.773793, 0.0136, 0.010568], [8.376362, 5.585024, 0.010568], [5.575225, 0.028878, 0.010568], [6.960097, 4.150376, 1.993071], [4.182148, -1.379477, 1.92061], [4.190058, 1.448247, 1.993071], [7.009873, -1.387388, 1.993071], [4.140283, 6.986011, 1.993071], [8.305011, 5.578009, 3.894631], [5.582239, -0.042474, 3.894631], [5.575078, 2.799312, 4.212654], [5.567916, 5.641097, 3.894631], [2.845144, 0.020614, 3.894631], [5.892948, 0.889654, 14.022003], [5.257207, 4.708969, 14.022003], [1.913017, 0.331323, 14.022003], [4.182148, -1.379477, 14.340026], [9.237138, 5.2673, 14.022003], [5.056144, 6.680724, 12.120443], [7.265384, 5.066238, 12.120443], [3.884771, 0.532386, 12.120443], [6.094011, -1.0821, 12.120443], [5.575078, 2.799312, 12.047982], [4.182148, -1.379477, 10.13794], [9.184266, 5.315723, 10.13794], [5.844526, 0.836781, 10.13794], [5.305629, 4.761842, 10.13794], [1.965889, 0.282901, 10.13794], [6.094011, -1.0821, 8.155438], [8.360937, -2.772407, 8.227898], [5.056144, 6.680724, 8.155438], [7.265384, 5.066238, 8.155438], [3.884771, 0.532386, 8.155438], [5.257207, 4.708969, 6.253878], [1.913017, 0.331323, 6.253878], [4.182148, -1.379477, 5.935855], [9.237138, 5.2673, 6.253878], [5.892948, 0.889654, 6.253878]]}, "relaxed_by_dft_angstrom": {"symbols": ["Pt", "Pt", "Pt", "Pt", "Pt", "Pt", "Pt", "Pt", "Pt", "Pt", "Pt", "Pt", "Pt", "Pt", "Pt", "Pt", "Pt", "Pt", "Pt", "Pt", "Pt", "Pt", "Pt", "Pt", "Pt", "Pt", "Pt", "Pt", "Pt", "Pt", "Pt", "Pt", "Pt", "Pt", "Pt", "Pt", "Pt", "Pt", "Pt", "Pt", "Pt", "Pt", "Pt", "Pt", "Pt", "Pt", "Pt", "Pt", "Pt", "Pt", "Pt", "Pt", "Pt", "Pt", "Pt", "Pt", "Pt", "Pt", "Pt", "Pt", "Pt", "Pt", "Pt", "Pt", "Pt", "Pt", "Pt", "Pt", "Pt", "Pt", "Pt", "Pt", "Pt", "Pt", "Pt", "Pt", "Pt", "Pt", "Pt", "Pt", "Pt", "Pt", "Pt", "Pt", "Pt", "Pt", "Pt", "Pt", "Pt", "Pt", "Pt", "Pt", "Pt", "Pt", "Pt", "Pt", "Pt", "Pt", "Pt", "Pt"], "cell": [[8.357578, -2.785859, 0.0], [2.785859, 8.357578, 0.0], [0.0, 0.0, 20.254744]], "positions": [[8.420555, 2.809846, 16.383291], [2.7296, 2.788777, 16.383291], [2.799753, 5.525553, 16.383291], [5.575078, 2.799312, 16.02925], [8.350402, 0.07307, 16.383291], [9.752574, 4.247241, 18.284519], [4.237148, 4.193533, 18.284519], [6.913007, 1.40509, 18.284519], [1.397581, 1.351382, 18.284519], [1.396289, 4.192241, 18.360767], [8.360937, -2.772407, 0.010568], [8.372102, -0.00792, 0.010568], [8.339564, 2.788147, 0.010568], [2.810591, 2.810477, 0.010568], [2.778053, 5.606543, 0.010568], [1.397581, 1.351382, 1.991362], [9.753867, 1.406382, 1.915114], [9.752574, 4.247241, 1.991362], [4.237148, 4.193533, 1.991362], [6.913007, 1.40509, 1.991362], [2.7296, 2.788777, 3.892589], [2.799753, 5.525553, 3.892589], [8.360937, -2.772407, 4.246631], [8.350402, 0.07307, 3.892589], [8.420555, 2.809846, 3.892589], [3.112002, 6.462302, 14.019961], [8.038153, -0.863679, 14.019961], [7.483805, 3.122096, 14.019961], [9.753867, 1.406382, 14.374003], [3.66635, 2.476527, 14.019961], [7.84699, 1.093762, 12.118734], [1.708908, 2.285364, 12.118734], [9.441247, 3.313259, 12.118734], [3.303165, 4.504861, 12.118734], [8.360937, -2.772407, 12.042486], [9.753867, 1.406382, 10.13794], [3.614577, 2.542481, 10.13794], [3.046048, 6.41053, 10.13794], [8.104107, -0.811906, 10.13794], [7.535578, 3.056142, 10.13794], [3.303165, 4.504861, 8.157147], [5.575078, 2.799312, 8.233395], [7.84699, 1.093762, 8.157147], [1.708908, 2.285364, 8.157147], [9.441247, 3.313259, 8.157147], [8.038153, -0.863679, 6.255919], [7.483805, 3.122096, 6.255919], [9.753867, 1.406382, 5.901878], [3.66635, 2.476527, 6.255919], [3.112002, 6.462302, 6.255919], [2.848836, 0.023987, 16.383291], [8.301319, 5.574636, 16.383291], [5.585612, -0.046166, 16.383291], [8.360937, -2.772407, 16.02925], [5.564543, 5.644789, 16.383291], [4.180856, 1.461382, 18.284519], [7.023007, -1.378185, 18.284519], [4.127148, 6.976808, 18.284519], [6.969299, 4.137241, 18.284519], [4.182148, -1.379477, 18.360767], [5.575078, 2.799312, 0.010568], [5.586243, 5.563799, 0.010568], [2.767846, 0.002287, 0.010568], [8.382309, 5.596336, 0.010568], [5.563913, 0.034825, 0.010568], [6.969299, 4.137241, 1.991362], [4.182148, -1.379477, 1.915114], [4.180856, 1.461382, 1.991362], [7.023007, -1.378185, 1.991362], [4.127148, 6.976808, 1.991362], [8.301319, 5.574636, 3.892589], [5.585612, -0.046166, 3.892589], [5.575078, 2.799312, 4.246631], [5.564543, 5.644789, 3.892589], [2.848836, 0.023987, 3.892589], [5.897862, 0.890584, 14.019961], [5.252293, 4.70804, 14.019961], [1.912087, 0.336237, 14.019961], [4.182148, -1.379477, 14.374003], [9.238068, 5.262387, 14.019961], [5.06113, 6.665481, 12.118734], [7.280627, 5.071224, 12.118734], [3.869528, 0.5274, 12.118734], [6.089025, -1.066858, 12.118734], [5.575078, 2.799312, 12.042486], [4.182148, -1.379477, 10.13794], [9.186296, 5.328341, 10.13794], [5.831908, 0.838811, 10.13794], [5.318247, 4.759812, 10.13794], [1.963859, 0.270283, 10.13794], [6.089025, -1.066858, 8.157147], [8.360937, -2.772407, 8.233395], [5.06113, 6.665481, 8.157147], [7.280627, 5.071224, 8.157147], [3.869528, 0.5274, 8.157147], [5.252293, 4.70804, 6.255919], [1.912087, 0.336237, 6.255919], [4.182148, -1.379477, 5.901878], [9.238068, 5.262387, 6.255919], [5.897862, 0.890584, 6.255919]]}}, {"cell": "Σ5(100) twist boundary with one Ni", "site": "in place of one Pt, 0.0 Å from site 3, with like sites only 2.73 Å apart, 12 neighbours at 2.66–2.97 Å and the next at 3.88, +1.2 µB", "energy_from_the_grain_eV": -0.12, "dft_version": "0.2.0", "k_mesh": [4, 4, 2], "energy_eV": -1246981.4082955732, "stress_GPa": [[2.9404, 0.0162, -0.0729], [0.0162, 2.989, 0.0479], [-0.0729, 0.0479, -0.4081]], "total_site_moment_bohr_magnetons": 3.88, "start_made_by": "relaxation in the learned potential PET-OMat", "start_angstrom": {"symbols": ["Pt", "Pt", "Pt", "Pt", "Pt", "Pt", "Pt", "Pt", "Pt", "Pt", "Pt", "Pt", "Pt", "Pt", "Pt", "Pt", "Pt", "Pt", "Pt", "Pt", "Pt", "Pt", "Pt", "Pt", "Pt", "Pt", "Pt", "Pt", "Pt", "Pt", "Pt", "Pt", "Pt", "Pt", "Pt", "Pt", "Pt", "Pt", "Pt", "Pt", "Pt", "Pt", "Pt", "Pt", "Pt", "Pt", "Pt", "Pt", "Pt", "Pt", "Pt", "Pt", "Pt", "Pt", "Pt", "Pt", "Pt", "Pt", "Pt", "Pt", "Pt", "Pt", "Pt", "Pt", "Pt", "Pt", "Pt", "Pt", "Ni", "Pt", "Pt", "Pt", "Pt", "Pt", "Pt", "Pt", "Pt", "Pt", "Pt", "Pt", "Pt", "Pt", "Pt", "Pt", "Pt", "Pt", "Pt", "Pt", "Pt", "Pt", "Pt", "Pt", "Pt", "Pt", "Pt", "Pt", "Pt", "Pt", "Pt", "Pt"], "cell": [[8.357578, -2.785859, 0.0], [2.785859, 8.357578, 0.0], [0.0, 0.0, 20.254744]], "positions": [[8.413401, 2.81412, 16.398976], [2.727047, 2.796152, 16.396777], [2.791334, 5.535845, 16.397751], [5.570836, 2.802524, 16.040574], [8.34665, 0.079777, 16.39472], [9.745986, 4.260378, 18.306984], [4.229282, 4.198315, 18.303043], [6.907786, 1.402663, 18.306834], [1.383953, 1.358984, 18.308451], [1.391473, 4.202571, 18.379776], [8.333725, -2.744837, 0.045809], [8.343598, -0.019129, 0.047804], [8.335275, 2.797623, 0.030792], [2.789103, 2.812777, 0.030773], [2.76921, 5.624997, 0.031196], [1.329535, 1.34763, 2.004222], [9.746281, 1.412594, 1.921775], [9.754475, 4.307477, 2.003111], [4.234499, 4.197229, 1.999866], [6.910218, 1.376465, 1.987687], [2.700989, 2.788457, 3.888241], [2.798041, 5.536471, 3.888055], [8.352928, -2.759456, 4.236028], [8.314681, 0.038804, 3.853873], [8.424474, 2.805378, 3.882484], [3.118479, 6.463768, 14.030519], [8.044021, -0.861074, 14.028172], [7.488813, 3.125212, 14.027763], [9.755903, 1.409889, 14.387506], [3.670357, 2.480424, 14.02998], [7.852913, 1.095577, 12.123663], [1.715779, 2.286925, 12.124305], [9.448167, 3.314416, 12.124389], [3.309927, 4.507166, 12.123863], [8.366292, -2.771453, 12.047735], [9.760975, 1.407027, 10.139274], [3.622543, 2.544121, 10.138667], [3.052249, 6.412375, 10.139271], [8.111278, -0.810518, 10.139331], [7.542702, 3.056265, 10.137821], [3.313658, 4.504473, 8.156624], [5.5822, 2.796108, 8.226789], [7.85464, 1.092768, 8.1532], [1.719054, 2.285288, 8.153748], [9.447924, 3.314782, 8.154323], [8.05377, -0.854792, 6.245961], [7.490334, 3.121639, 6.24952], [9.759343, 1.411893, 5.898045], [3.673541, 2.478758, 6.242557], [3.116768, 6.462424, 6.256975], [2.840432, 0.029697, 16.40093], [8.297876, 5.578537, 16.393349], [5.577268, -0.037622, 16.394916], [8.360197, -2.768075, 16.040545], [5.556149, 5.650652, 16.395942], [4.168496, 1.464928, 18.303648], [7.016644, -1.371315, 18.293773], [4.124879, 6.981939, 18.305263], [6.961895, 4.13802, 18.298063], [4.183663, -1.375117, 18.381263], [5.567651, 2.795791, 0.026658], [5.592706, 5.567547, 0.026029], [2.756699, 0.00898, 0.037208], [8.393962, 5.619602, 0.04282], [5.57135, 0.024418, 0.041656], [6.973132, 4.139767, 2.001488], [4.21219, -1.374397, 1.919822], [4.169994, 1.468785, 1.999744], [7.00213, -1.364798, 1.9773], [4.125998, 6.980223, 1.996268], [8.339818, 5.604004, 3.864148], [5.602238, -0.057812, 3.857317], [5.580297, 2.793537, 4.239422], [5.578939, 5.652405, 3.88788], [2.845752, 0.028675, 3.88021], [5.901946, 0.891957, 14.027454], [5.260253, 4.71175, 14.027911], [1.918981, 0.338012, 14.027641], [4.183454, -1.376852, 14.38466], [9.242041, 5.265993, 14.02817], [5.06739, 6.667591, 12.122286], [7.28724, 5.072288, 12.121068], [3.875817, 0.530266, 12.122239], [6.094827, -1.06472, 12.123201], [5.580659, 2.801165, 12.046816], [4.190237, -1.377292, 10.136903], [9.192959, 5.330136, 10.138052], [5.839417, 0.839725, 10.138038], [5.326487, 4.761293, 10.137146], [1.971156, 0.271736, 10.138322], [6.097246, -1.063922, 8.149293], [8.366312, -2.768613, 8.230396], [5.070423, 6.668316, 8.155192], [7.288992, 5.072724, 8.152208], [3.879866, 0.529337, 8.15035], [5.261179, 4.711515, 6.250825], [1.919419, 0.332447, 6.25109], [4.198937, -1.375738, 5.881441], [9.241728, 5.265378, 6.24646], [5.906742, 0.886578, 6.236112]]}, "relaxed_by_dft_angstrom": {"symbols": ["Pt", "Pt", "Pt", "Pt", "Pt", "Pt", "Pt", "Pt", "Pt", "Pt", "Pt", "Pt", "Pt", "Pt", "Pt", "Pt", "Pt", "Pt", "Pt", "Pt", "Pt", "Pt", "Pt", "Pt", "Pt", "Pt", "Pt", "Pt", "Pt", "Pt", "Pt", "Pt", "Pt", "Pt", "Pt", "Pt", "Pt", "Pt", "Pt", "Pt", "Pt", "Pt", "Pt", "Pt", "Pt", "Pt", "Pt", "Pt", "Pt", "Pt", "Pt", "Pt", "Pt", "Pt", "Pt", "Pt", "Pt", "Pt", "Pt", "Pt", "Pt", "Pt", "Pt", "Pt", "Pt", "Pt", "Pt", "Pt", "Ni", "Pt", "Pt", "Pt", "Pt", "Pt", "Pt", "Pt", "Pt", "Pt", "Pt", "Pt", "Pt", "Pt", "Pt", "Pt", "Pt", "Pt", "Pt", "Pt", "Pt", "Pt", "Pt", "Pt", "Pt", "Pt", "Pt", "Pt", "Pt", "Pt", "Pt", "Pt"], "cell": [[8.357578, -2.785859, 0.0], [2.785859, 8.357578, 0.0], [0.0, 0.0, 20.254744]], "positions": [[8.410941, 2.820944, 16.396906], [2.720857, 2.800129, 16.389651], [2.790861, 5.545876, 16.392363], [5.568075, 2.803042, 16.035641], [8.342553, 0.083652, 16.395821], [9.746209, 4.26683, 18.309369], [4.232179, 4.200961, 18.29493], [6.914385, 1.405905, 18.305444], [1.376212, 1.367961, 18.311069], [1.40474, 4.221317, 18.368646], [8.320677, -2.735535, 0.060438], [8.350497, -0.010063, 0.035705], [8.339763, 2.801629, 0.033204], [2.797137, 2.816273, 0.022736], [2.770333, 5.631387, 0.029651], [1.338464, 1.352564, 2.001903], [9.752917, 1.40319, 1.920428], [9.748329, 4.307238, 2.020171], [4.229601, 4.193105, 1.995717], [6.925751, 1.358383, 1.980078], [2.704497, 2.783157, 3.891377], [2.793129, 5.530378, 3.888212], [8.3448, -2.773685, 4.238886], [8.316906, 0.018086, 3.848181], [8.415679, 2.783889, 3.873898], [3.118448, 6.467358, 14.028154], [8.047546, -0.856416, 14.027845], [7.488554, 3.12259, 14.026033], [9.754372, 1.415327, 14.383643], [3.668431, 2.482925, 14.026395], [7.852984, 1.095976, 12.122819], [1.715428, 2.285878, 12.123457], [9.449826, 3.315198, 12.125253], [3.312432, 4.50652, 12.123814], [8.364987, -2.769549, 12.047968], [9.765592, 1.406205, 10.141366], [3.62547, 2.540431, 10.138358], [3.053982, 6.413191, 10.14197], [8.111414, -0.808925, 10.139676], [7.545038, 3.054672, 10.138096], [3.319514, 4.500669, 8.162183], [5.58679, 2.793153, 8.225526], [7.859703, 1.096388, 8.153952], [1.721059, 2.282985, 8.154913], [9.4543, 3.315408, 8.157452], [8.066694, -0.851568, 6.2472], [7.500061, 3.118489, 6.246364], [9.772505, 1.413531, 5.910923], [3.68085, 2.474839, 6.24356], [3.11588, 6.455253, 6.25778], [2.830575, 0.030621, 16.403698], [8.300886, 5.582994, 16.393332], [5.571745, -0.033004, 16.397743], [8.358804, -2.760597, 16.041057], [5.559207, 5.649763, 16.390154], [4.167651, 1.473433, 18.29253], [7.00898, -1.372134, 18.295841], [4.125479, 6.9849, 18.303888], [6.959412, 4.144058, 18.296138], [4.182052, -1.368819, 18.38147], [5.573867, 2.794507, 0.024873], [5.592217, 5.569468, 0.023636], [2.748714, 0.01814, 0.033862], [8.39283, 5.627421, 0.057772], [5.57118, 0.026598, 0.037185], [6.968227, 4.14726, 1.998556], [4.189404, -1.366265, 1.921931], [4.187034, 1.470148, 2.002246], [6.979452, -1.384867, 1.998767], [4.11841, 6.979284, 1.994752], [8.304939, 5.583302, 3.892166], [5.594616, -0.066959, 3.849076], [5.586951, 2.786209, 4.232249], [5.562088, 5.639679, 3.889533], [2.837594, 0.022719, 3.875893], [5.901098, 0.890093, 14.029146], [5.263316, 4.714321, 14.023205], [1.920731, 0.337842, 14.027629], [4.184193, -1.375004, 14.383803], [9.238784, 5.269952, 14.026825], [5.068045, 6.671555, 12.121737], [7.285929, 5.071407, 12.118118], [3.878936, 0.530407, 12.122724], [6.095302, -1.066039, 12.123945], [5.582264, 2.799504, 12.046402], [4.191376, -1.376106, 10.136244], [9.192444, 5.330367, 10.137638], [5.841586, 0.83769, 10.136496], [5.327616, 4.760673, 10.137747], [1.97248, 0.272573, 10.138503], [6.101594, -1.064458, 8.147789], [8.369233, -2.768522, 8.233047], [5.070037, 6.670312, 8.155875], [7.287942, 5.06975, 8.154494], [3.884562, 0.527384, 8.147317], [5.267864, 4.707259, 6.256117], [1.91991, 0.329982, 6.24952], [4.192957, -1.370482, 5.889383], [9.246375, 5.270289, 6.256522], [5.916241, 0.880959, 6.23084]]}}, {"cell": "Σ5(100) twist boundary with one Ni", "site": "in place of one Pt, 0.0 Å from site 4, 12 neighbours at 2.71–2.73 Å and the next at 3.96, +1.1 µB", "energy_from_the_grain_eV": -0.079, "dft_version": "0.2.0", "k_mesh": [4, 4, 2], "energy_eV": -1246981.3678565659, "stress_GPa": [[3.0399, -0.0, -0.0], [-0.0, 3.0399, -0.0], [-0.0, -0.0, -0.4261]], "total_site_moment_bohr_magnetons": 4.53, "start_made_by": "relaxation in the learned potential PET-OMat", "start_angstrom": {"symbols": ["Pt", "Pt", "Pt", "Pt", "Pt", "Pt", "Pt", "Pt", "Pt", "Pt", "Ni", "Pt", "Pt", "Pt", "Pt", "Pt", "Pt", "Pt", "Pt", "Pt", "Pt", "Pt", "Pt", "Pt", "Pt", "Pt", "Pt", "Pt", "Pt", "Pt", "Pt", "Pt", "Pt", "Pt", "Pt", "Pt", "Pt", "Pt", "Pt", "Pt", "Pt", "Pt", "Pt", "Pt", "Pt", "Pt", "Pt", "Pt", "Pt", "Pt", "Pt", "Pt", "Pt", "Pt", "Pt", "Pt", "Pt", "Pt", "Pt", "Pt", "Pt", "Pt", "Pt", "Pt", "Pt", "Pt", "Pt", "Pt", "Pt", "Pt", "Pt", "Pt", "Pt", "Pt", "Pt", "Pt", "Pt", "Pt", "Pt", "Pt", "Pt", "Pt", "Pt", "Pt", "Pt", "Pt", "Pt", "Pt", "Pt", "Pt", "Pt", "Pt", "Pt", "Pt", "Pt", "Pt", "Pt", "Pt", "Pt", "Pt"], "cell": [[8.357578, -2.785859, 0.0], [2.785859, 8.357578, 0.0], [0.0, 0.0, 20.254744]], "positions": [[8.422113, 2.806528, 16.400398], [2.729476, 2.799032, 16.400398], [2.802228, 5.546611, 16.409914], [5.575795, 2.80278, 16.041558], [8.349361, 0.05895, 16.409914], [9.773898, 4.26787, 18.324439], [4.23792, 4.209304, 18.298405], [6.913669, 1.396257, 18.298405], [1.37769, 1.33769, 18.324439], [1.397006, 4.19571, 18.382696], [8.361654, -2.768938, 0.015311], [8.377285, -0.049275, 0.015311], [8.338485, 2.788733, 0.015311], [2.813104, 2.816828, 0.015311], [2.774304, 5.654836, 0.015311], [1.37769, 1.33769, 1.960927], [9.754584, 1.409851, 1.902669], [9.773898, 4.26787, 1.960927], [4.23792, 4.209304, 1.98696], [6.913669, 1.396257, 1.98696], [2.729476, 2.799032, 3.884968], [2.802228, 5.546611, 3.875451], [8.361654, -2.768938, 4.246205], [8.349361, 0.05895, 3.875451], [8.422113, 2.806528, 3.884968], [3.109558, 6.461798, 14.031769], [8.042031, -0.856238, 14.031769], [7.485949, 3.12407, 14.033325], [9.754584, 1.409851, 14.394683], [3.66564, 2.481491, 14.033325], [7.846321, 1.096634, 12.127124], [1.709854, 2.289398, 12.128283], [9.441734, 3.316162, 12.128283], [3.305268, 4.508927, 12.127124], [8.361654, -2.768938, 12.051982], [9.754584, 1.409851, 10.142683], [3.614542, 2.547221, 10.142683], [3.045981, 6.414392, 10.142683], [8.105608, -0.808831, 10.142683], [7.537047, 3.058339, 10.142683], [3.305268, 4.508927, 8.158241], [5.575795, 2.80278, 8.233997], [7.846321, 1.096634, 8.158241], [1.709854, 2.289398, 8.157082], [9.441734, 3.316162, 8.157082], [8.042031, -0.856238, 6.253597], [7.485949, 3.12407, 6.25204], [9.754584, 1.409851, 5.890682], [3.66564, 2.481491, 6.25204], [3.109558, 6.461798, 6.253597], [2.831964, 0.029214, 16.409914], [8.319625, 5.576346, 16.409914], [5.579543, -0.043538, 16.400398], [8.361654, -2.768938, 16.039161], [5.572047, 5.649099, 16.400398], [4.169271, 1.464906, 18.298405], [7.040885, -1.395324, 18.324439], [4.110704, 7.000884, 18.324439], [6.982318, 4.140654, 18.298405], [4.182865, -1.376009, 18.382696], [5.575795, 2.80278, 0.015311], [5.589842, 5.565472, 0.015311], [2.723739, 0.00129, 0.015311], [8.42785, 5.604271, 0.015311], [5.561748, 0.04009, 0.015311], [6.982318, 4.140654, 1.98696], [4.182865, -1.376009, 1.902669], [4.169271, 1.464906, 1.98696], [7.040885, -1.395324, 1.960927], [4.110704, 7.000884, 1.960927], [8.319625, 5.576346, 3.875451], [5.579543, -0.043538, 3.884968], [5.575795, 2.80278, 4.243807], [5.572047, 5.649099, 3.884968], [2.831964, 0.029214, 3.875451], [5.897084, 0.892626, 14.033325], [5.254505, 4.712936, 14.033325], [1.916777, 0.336545, 14.031769], [4.182865, -1.376009, 14.394683], [9.234812, 5.269017, 14.031769], [5.062412, 6.66872, 12.128283], [7.281941, 5.073307, 12.127124], [3.869648, 0.532255, 12.127124], [6.089177, -1.06316, 12.128283], [5.575795, 2.80278, 12.051368], [4.182865, -1.376009, 10.142683], [9.187406, 5.332593, 10.142683], [5.831354, 0.841527, 10.142683], [5.320235, 4.764033, 10.142683], [1.964183, 0.272968, 10.142683], [6.089177, -1.06316, 8.157082], [8.361654, -2.768938, 8.233383], [5.062412, 6.66872, 8.157082], [7.281941, 5.073307, 8.158241], [3.869648, 0.532255, 8.158241], [5.254505, 4.712936, 6.25204], [1.916777, 0.336545, 6.253597], [4.182865, -1.376009, 5.890682], [9.234812, 5.269017, 6.253597], [5.897084, 0.892626, 6.25204]]}, "relaxed_by_dft_angstrom": {"symbols": ["Pt", "Pt", "Pt", "Pt", "Pt", "Pt", "Pt", "Pt", "Pt", "Pt", "Ni", "Pt", "Pt", "Pt", "Pt", "Pt", "Pt", "Pt", "Pt", "Pt", "Pt", "Pt", "Pt", "Pt", "Pt", "Pt", "Pt", "Pt", "Pt", "Pt", "Pt", "Pt", "Pt", "Pt", "Pt", "Pt", "Pt", "Pt", "Pt", "Pt", "Pt", "Pt", "Pt", "Pt", "Pt", "Pt", "Pt", "Pt", "Pt", "Pt", "Pt", "Pt", "Pt", "Pt", "Pt", "Pt", "Pt", "Pt", "Pt", "Pt", "Pt", "Pt", "Pt", "Pt", "Pt", "Pt", "Pt", "Pt", "Pt", "Pt", "Pt", "Pt", "Pt", "Pt", "Pt", "Pt", "Pt", "Pt", "Pt", "Pt", "Pt", "Pt", "Pt", "Pt", "Pt", "Pt", "Pt", "Pt", "Pt", "Pt", "Pt", "Pt", "Pt", "Pt", "Pt", "Pt", "Pt", "Pt", "Pt", "Pt"], "cell": [[8.357578, -2.785859, 0.0], [2.785859, 8.357578, 0.0], [0.0, 0.0, 20.254744]], "positions": [[8.408917, 2.801926, 16.401473], [2.742672, 2.803635, 16.401473], [2.799018, 5.548239, 16.409053], [5.575795, 2.80278, 16.036276], [8.352571, 0.057322, 16.409053], [9.771775, 4.267921, 18.319099], [4.232059, 4.207485, 18.30242], [6.91953, 1.398076, 18.30242], [1.379815, 1.337639, 18.319099], [1.397006, 4.19571, 18.385867], [8.361654, -2.768938, 0.015311], [8.389104, -0.061652, 0.015311], [8.336693, 2.797647, 0.015311], [2.814896, 2.807914, 0.015311], [2.762485, 5.667213, 0.015311], [1.379815, 1.337639, 1.966267], [9.754584, 1.409851, 1.899499], [9.771775, 4.267921, 1.966267], [4.232059, 4.207485, 1.982945], [6.91953, 1.398076, 1.982945], [2.742672, 2.803635, 3.883892], [2.799018, 5.548239, 3.876312], [8.361654, -2.768938, 4.244994], [8.352571, 0.057322, 3.876312], [8.408917, 2.801926, 3.883892], [3.104754, 6.459936, 14.030377], [8.046835, -0.854375, 14.030377], [7.488701, 3.124794, 14.029548], [9.754584, 1.409851, 14.395753], [3.662888, 2.480767, 14.029548], [7.847384, 1.098296, 12.126054], [1.708608, 2.287501, 12.12763], [9.442981, 3.31806, 12.12763], [3.304206, 4.507265, 12.126054], [8.361654, -2.768938, 12.049978], [9.754584, 1.409851, 10.142683], [3.614169, 2.547664, 10.142683], [3.045541, 6.413446, 10.142683], [8.106048, -0.807886, 10.142683], [7.53742, 3.057897, 10.142683], [3.304206, 4.507265, 8.159312], [5.575795, 2.80278, 8.234504], [7.847384, 1.098296, 8.159312], [1.708608, 2.287501, 8.157735], [9.442981, 3.31806, 8.157735], [8.046835, -0.854375, 6.254988], [7.488701, 3.124794, 6.255818], [9.754584, 1.409851, 5.889613], [3.662888, 2.480767, 6.255818], [3.104754, 6.459936, 6.254988], [2.830336, 0.026004, 16.409053], [8.321253, 5.579557, 16.409053], [5.57494, -0.030342, 16.401473], [8.361654, -2.768938, 16.040371], [5.576649, 5.635903, 16.401473], [4.17109, 1.459045, 18.30242], [7.040935, -1.3932, 18.319099], [4.110654, 6.99876, 18.319099], [6.980499, 4.146515, 18.30242], [4.182865, -1.376009, 18.385867], [5.575795, 2.80278, 0.015311], [5.580928, 5.563679, 0.015311], [2.711362, -0.010529, 0.015311], [8.440227, 5.61609, 0.015311], [5.570661, 0.041882, 0.015311], [6.980499, 4.146515, 1.982945], [4.182865, -1.376009, 1.899499], [4.17109, 1.459045, 1.982945], [7.040935, -1.3932, 1.966267], [4.110654, 6.99876, 1.966267], [8.321253, 5.579557, 3.876312], [5.57494, -0.030342, 3.883892], [5.575795, 2.80278, 4.249089], [5.576649, 5.635903, 3.883892], [2.830336, 0.026004, 3.876312], [5.897808, 0.889874, 14.029548], [5.253781, 4.715687, 14.029548], [1.918639, 0.33174, 14.030377], [4.182865, -1.376009, 14.395753], [9.23295, 5.273821, 14.030377], [5.060515, 6.669966, 12.12763], [7.280279, 5.074369, 12.126054], [3.87131, 0.531191, 12.126054], [6.091074, -1.064406, 12.12763], [5.575795, 2.80278, 12.050861], [4.182865, -1.376009, 10.142683], [9.18646, 5.333034, 10.142683], [5.830911, 0.841155, 10.142683], [5.320678, 4.764406, 10.142683], [1.965129, 0.272527, 10.142683], [6.091074, -1.064406, 8.157735], [8.361654, -2.768938, 8.235388], [5.060515, 6.669966, 8.157735], [7.280279, 5.074369, 8.159312], [3.87131, 0.531191, 8.159312], [5.253781, 4.715687, 6.255818], [1.918639, 0.33174, 6.254988], [4.182865, -1.376009, 5.889613], [9.23295, 5.273821, 6.254988], [5.897808, 0.889874, 6.255818]]}}, {"cell": "Σ5(100) twist boundary with one Ni", "site": "in place of one Pt, 0.0 Å from site 1, with like sites only 2.56 Å apart, 10 neighbours at 2.47–2.86 Å and the next at 3.55, +1.2 µB", "energy_from_the_grain_eV": 0.141, "dft_version": "0.2.0", "k_mesh": [4, 4, 2], "energy_eV": -1246981.145924548, "stress_GPa": [[2.9612, -0.0028, 0.0886], [-0.0028, 2.9364, -0.0656], [0.0886, -0.0656, -0.3278]], "total_site_moment_bohr_magnetons": 3.03, "start_made_by": "relaxation in the learned potential PET-OMat", "start_angstrom": {"symbols": ["Pt", "Pt", "Pt", "Pt", "Pt", "Pt", "Pt", "Pt", "Pt", "Pt", "Pt", "Pt", "Pt", "Pt", "Pt", "Pt", "Pt", "Pt", "Pt", "Pt", "Pt", "Pt", "Pt", "Pt", "Pt", "Pt", "Pt", "Pt", "Pt", "Pt", "Pt", "Pt", "Pt", "Pt", "Pt", "Pt", "Pt", "Pt", "Pt", "Pt", "Pt", "Pt", "Pt", "Pt", "Pt", "Pt", "Pt", "Pt", "Pt", "Pt", "Pt", "Pt", "Pt", "Pt", "Pt", "Pt", "Pt", "Pt", "Pt", "Pt", "Pt", "Pt", "Pt", "Pt", "Pt", "Pt", "Pt", "Pt", "Pt", "Pt", "Pt", "Pt", "Pt", "Pt", "Pt", "Pt", "Pt", "Pt", "Pt", "Pt", "Pt", "Pt", "Pt", "Pt", "Pt", "Pt", "Pt", "Pt", "Pt", "Pt", "Pt", "Pt", "Pt", "Pt", "Pt", "Pt", "Pt", "Pt", "Ni", "Pt"], "cell": [[8.357578, -2.785859, 0.0], [2.785859, 8.357578, 0.0], [0.0, 0.0, 20.254744]], "positions": [[8.427387, 2.805257, 16.385309], [2.742409, 2.788251, 16.391187], [2.808745, 5.524751, 16.386241], [5.580524, 2.79931, 16.031676], [8.365938, 0.066552, 16.391642], [9.764823, 4.24258, 18.292012], [4.251362, 4.189792, 18.295128], [6.92711, 1.399412, 18.294049], [1.412393, 1.345635, 18.298349], [1.408995, 4.190456, 18.371744], [8.370472, -2.779461, 0.028087], [8.38369, -0.01431, 0.024532], [8.355579, 2.785461, 0.028146], [2.828056, 2.805826, 0.022175], [2.795791, 5.604149, 0.025015], [1.408303, 1.343926, 2.000382], [9.771899, 1.403485, 1.924404], [9.766693, 4.246908, 2.024517], [4.261717, 4.186511, 2.005142], [6.925178, 1.391924, 2.007421], [2.737431, 2.780346, 3.896689], [2.83191, 5.51561, 3.911982], [8.32476, -2.778616, 4.287525], [8.370262, 0.063017, 3.905663], [8.441369, 2.792455, 3.901759], [3.104801, 6.470907, 14.020273], [8.030928, -0.85247, 14.020736], [7.47968, 3.13068, 14.022233], [9.751486, 1.411329, 14.374124], [3.660039, 2.486537, 14.017563], [7.836492, 1.107104, 12.111451], [1.697646, 2.293715, 12.113076], [9.42845, 3.324955, 12.112382], [3.287955, 4.517376, 12.113707], [8.352276, -2.762108, 12.038025], [9.734202, 1.421195, 10.125608], [3.602743, 2.558358, 10.12809], [3.022965, 6.427516, 10.125126], [8.08878, -0.80083, 10.1219], [7.526214, 3.077382, 10.11902], [3.271192, 4.532597, 8.14684], [5.569585, 2.823093, 8.224794], [7.839928, 1.109985, 8.129921], [1.688121, 2.293105, 8.151793], [9.410112, 3.365127, 8.115621], [7.99135, -0.893503, 6.247942], [7.471302, 3.182627, 6.236132], [9.741092, 1.439191, 5.910079], [3.651151, 2.486293, 6.266367], [3.051252, 6.515697, 6.259632], [2.856212, 0.022635, 16.385629], [8.310891, 5.573846, 16.388929], [5.598805, -0.045691, 16.383803], [8.365982, -2.772771, 16.03182], [5.573376, 5.640839, 16.386958], [4.195796, 1.455519, 18.292875], [7.034596, -1.382186, 18.29387], [4.138682, 6.971951, 18.293266], [6.98349, 4.131353, 18.292969], [4.192455, -1.383446, 18.367489], [5.593661, 2.791775, 0.025037], [5.606142, 5.556676, 0.026066], [2.781172, -0.006315, 0.023721], [8.396724, 5.588969, 0.022433], [5.577018, 0.024706, 0.025025], [7.001416, 4.136392, 2.018585], [4.206649, -1.393442, 1.938942], [4.197764, 1.447448, 2.007031], [7.028055, -1.399538, 2.019263], [4.143737, 6.971085, 2.01027], [8.355436, 5.527863, 4.023728], [5.604535, -0.084987, 3.912667], [5.581198, 2.79139, 4.253454], [5.609676, 5.641964, 3.898412], [2.855397, 0.015935, 3.904849], [5.887849, 0.899313, 14.015426], [5.245605, 4.716893, 14.017664], [1.909567, 0.346635, 14.020663], [4.179375, -1.373105, 14.3765], [9.233436, 5.272739, 14.017405], [5.051878, 6.677221, 12.114192], [7.271488, 5.083859, 12.115144], [3.864163, 0.539191, 12.111409], [6.083314, -1.054097, 12.110841], [5.567039, 2.815645, 12.035835], [4.175344, -1.369636, 10.126261], [9.171824, 5.342021, 10.128403], [5.827751, 0.856517, 10.125963], [5.297855, 4.776694, 10.132055], [1.953635, 0.280257, 10.133645], [6.075882, -1.076339, 8.128733], [8.327036, -2.759951, 8.214784], [5.042463, 6.677914, 8.152115], [7.279914, 5.096277, 8.12499], [3.86143, 0.536675, 8.156617], [5.219229, 4.724046, 6.252701], [1.89601, 0.345732, 6.256596], [4.197464, -1.393333, 5.919499], [9.234407, 5.296668, 6.339476], [5.885097, 0.90182, 6.257315]]}, "relaxed_by_dft_angstrom": {"symbols": ["Pt", "Pt", "Pt", "Pt", "Pt", "Pt", "Pt", "Pt", "Pt", "Pt", "Pt", "Pt", "Pt", "Pt", "Pt", "Pt", "Pt", "Pt", "Pt", "Pt", "Pt", "Pt", "Pt", "Pt", "Pt", "Pt", "Pt", "Pt", "Pt", "Pt", "Pt", "Pt", "Pt", "Pt", "Pt", "Pt", "Pt", "Pt", "Pt", "Pt", "Pt", "Pt", "Pt", "Pt", "Pt", "Pt", "Pt", "Pt", "Pt", "Pt", "Pt", "Pt", "Pt", "Pt", "Pt", "Pt", "Pt", "Pt", "Pt", "Pt", "Pt", "Pt", "Pt", "Pt", "Pt", "Pt", "Pt", "Pt", "Pt", "Pt", "Pt", "Pt", "Pt", "Pt", "Pt", "Pt", "Pt", "Pt", "Pt", "Pt", "Pt", "Pt", "Pt", "Pt", "Pt", "Pt", "Pt", "Pt", "Pt", "Pt", "Pt", "Pt", "Pt", "Pt", "Pt", "Pt", "Pt", "Pt", "Ni", "Pt"], "cell": [[8.357578, -2.785859, 0.0], [2.785859, 8.357578, 0.0], [0.0, 0.0, 20.254744]], "positions": [[8.421635, 2.809549, 16.387592], [2.736356, 2.791432, 16.389753], [2.803422, 5.52904, 16.389024], [5.579508, 2.803429, 16.030831], [8.358095, 0.069706, 16.391595], [9.760071, 4.246201, 18.291925], [4.246181, 4.192584, 18.293255], [6.92382, 1.404166, 18.294832], [1.403421, 1.353725, 18.296168], [1.405993, 4.196307, 18.370983], [8.365063, -2.773813, 0.025895], [8.380086, -0.008137, 0.023298], [8.350666, 2.791119, 0.027355], [2.824147, 2.811421, 0.020448], [2.792817, 5.60825, 0.022964], [1.404298, 1.352455, 2.000844], [9.767419, 1.405792, 1.925727], [9.762696, 4.247427, 2.019454], [4.253311, 4.187489, 2.006756], [6.923621, 1.397761, 2.008529], [2.731811, 2.785767, 3.903976], [2.82227, 5.521362, 3.907584], [8.318971, -2.778832, 4.265838], [8.366291, 0.066006, 3.914316], [8.429011, 2.799581, 3.899433], [3.101089, 6.468526, 14.022944], [8.0394, -0.854941, 14.020734], [7.484164, 3.129458, 14.021059], [9.751901, 1.409181, 14.374186], [3.662652, 2.484818, 14.02198], [7.841394, 1.106607, 12.112288], [1.702143, 2.287578, 12.117558], [9.432244, 3.325821, 12.111552], [3.285638, 4.514135, 12.120433], [8.358014, -2.764729, 12.03753], [9.739971, 1.413863, 10.128719], [3.608009, 2.556603, 10.135222], [3.025634, 6.424481, 10.125145], [8.093667, -0.80394, 10.122957], [7.535328, 3.08042, 10.116994], [3.279903, 4.522829, 8.144872], [5.576645, 2.817506, 8.231047], [7.843417, 1.105801, 8.129514], [1.689546, 2.289135, 8.152234], [9.427515, 3.363913, 8.109035], [7.978301, -0.911277, 6.24655], [7.481815, 3.161292, 6.247598], [9.750643, 1.449465, 5.913271], [3.655381, 2.484206, 6.268757], [3.083782, 6.509896, 6.255716], [2.848508, 0.024138, 16.390122], [8.307235, 5.576302, 16.389623], [5.591947, -0.040088, 16.385968], [8.36266, -2.769674, 16.03298], [5.57005, 5.64143, 16.387817], [4.191123, 1.459142, 18.290728], [7.026515, -1.379232, 18.293444], [4.135311, 6.977564, 18.293761], [6.976489, 4.137166, 18.294128], [4.188354, -1.378631, 18.36893], [5.586339, 2.793506, 0.023002], [5.601126, 5.560753, 0.024192], [2.775039, 0.003777, 0.019054], [8.39109, 5.592872, 0.02402], [5.573558, 0.030173, 0.025695], [6.990129, 4.141188, 2.015882], [4.19676, -1.383301, 1.934167], [4.193262, 1.452471, 2.011052], [7.025232, -1.391347, 2.015373], [4.142936, 6.974717, 2.005196], [8.359253, 5.54183, 4.006213], [5.595034, -0.08095, 3.910061], [5.583202, 2.781293, 4.256521], [5.603516, 5.635995, 3.895279], [2.844085, 0.013686, 3.905151], [5.893596, 0.895684, 14.014912], [5.247969, 4.718595, 14.018522], [1.914936, 0.338181, 14.021178], [4.18392, -1.374377, 14.378793], [9.234693, 5.274948, 14.019832], [5.05368, 6.675525, 12.11644], [7.273867, 5.084041, 12.116872], [3.875107, 0.534527, 12.118272], [6.091874, -1.061292, 12.111436], [5.571473, 2.821666, 12.041276], [4.184597, -1.376187, 10.126196], [9.176229, 5.337774, 10.124124], [5.836827, 0.858967, 10.13735], [5.29709, 4.775161, 10.138035], [1.966923, 0.277396, 10.141335], [6.076986, -1.08254, 8.130563], [8.332136, -2.763695, 8.214177], [5.046743, 6.674921, 8.155398], [7.284196, 5.093346, 8.114933], [3.868859, 0.53703, 8.166829], [5.244607, 4.705004, 6.253075], [1.895696, 0.351653, 6.260696], [4.179223, -1.403339, 5.920476], [9.257507, 5.278189, 6.295827], [5.873799, 0.880319, 6.263358]]}}], "run_times": ["r²SCAN equation of state in the DFT code (1 atoms): 10 s on 16 vCPUs (Intel Xeon).", "vibrations with the learned potential PET-OMat (108 atoms): 93 s on 16 vCPUs (AMD EPYC).", "search for sites, and vibrations, with the learned potential PET-OMat, 4 runs (88 to 108 atoms): 65 to 281 s each on 16 vCPUs (AMD EPYC, Intel Xeon).", "r²SCAN relaxation, 4 runs (88 to 108 atoms): 51 to 147 s each on 16 vCPUs (AMD EPYC).", "r²SCAN relaxation, 12 runs (88 to 108 atoms): 351 to 2,202 s each on 60 vCPUs (AMD EPYC).", "search for the boundary's structure with the learned potential PET-OMat, 3 runs (88 to 100 atoms): 73 to 100 s each on 16 vCPUs (AMD EPYC)."]}